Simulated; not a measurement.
{"material": "I in Ru at 450 K", "family": "solutes at the grain boundaries of liners, plugs and other chip metals", "design": {"metal": "Ru", "solute": "I", "kelvin": 450}, "subject": "A solute's segregation to high-angle grain boundaries of a metal", "method": "The DFT code: r²SCAN with PAW at 420 eV and Gaussian smearing of 0.2 eV, extrapolated to none, with spin where the host is Co, and a starting spin on solutes that may keep one. One solute lies in a crystal of 96 to 128 atoms, or at one of three high-angle boundaries in a periodic bicrystal of 80 to 112. The learned potential PET-OMat (or PET-MAD, for Ti, and for O and F in Co, Mo and W) picks up to four sites at each, and DFT relaxes them. The boundaries' widths, the harmonic vibrations and the thermal expansion come from such a potential. White and Coghlan's isotherm combines the sites. Each energy is corrected, from DFT's stress, for the strain that the cell would release if the grain could swell or the boundary widen. The boundary's stiffness is the potential's.", "check_against_measurements": {"summary": "No usable free energy of one solute was found measured in any of these metals, so the checks are on others. On fourteen pairs in Cu, Ni, Al, Pt and Nb, the change between two solutes was 0.28 eV off, against 0.46 for predicting no change, and on ten in Fe it was 0.55 against 0.35, mostly since P and S were 1.1 and 0.7 eV too strong, with nearly every large change in the right direction. The measured values were about 0.6 of ours, so the error grows with the strength. Four pairs in hcp metals were checked, which is too few for a verdict. Ca and Y in Mg (−0.37 and −0.25 eV) were near the −0.32 and −0.27 that we derived from single boundaries' profiles (Mouhib 2024, whose own value from the peak is about −0.16, and Robson 2016). Co and Cr in Zr were too strong by 1.2 and 0.5 eV, against tracer diffusion's −0.07 and 0 (Corvalán Moya 2007), and the cause is unchecked. In an as-grown Ru film, which needn't be at equilibrium, one impurity that segregates in our calculation wasn't enriched at the boundaries (Wang and co-workers). Nothing checks the deepest site or the added volume, and the clean boundaries' energies, which the reports print, failed a check against hot metals, by threefold in W and Mo.", "properties": {"free energy of segregation to the boundaries": {"bar": "unchecked", "least_change_taken_as_resolved": "0.7 eV"}}, "failed": {"a clean boundary's energy": "an error in a change of 0.60 in the logarithm, against a bar of 0.30 and 0.50 for predicting no change"}}, "limits": "Three ordered boundaries stand for a polycrystal's. The sites fill independently, so solutes neither attract nor repel one another, beyond their own images 5 to 10 Å away. Whether the solute would dissolve or precipitate isn't tested. A site is set aside if the boundary rebuilds around it and stays so without the solute. In the small cell one grain can slide about 1 Å towards a solute. Such sites are kept, and their number is rough. A solute with no preference comes out near −0.05 eV, since the sites that are counted can make several monolayers. The boundaries in Ti, hcp Co and Au include twins or other boundaries of low energy, since some that are more general rebuild in the potential. r²SCAN in the DFT code gives hcp Co a fault of −75 mJ/m², against a measured 27 (Korner 1983), and magnetises Pd, which is held nonmagnetic here. The causes are unchecked. A solute with spin starts from one state in each cell, and no lower one is sought. In test cells of non-magnetic metals, of which only Cu's had a grain boundary, other starts lowered none by more than 0.13 eV, except Co in Au (0.7 eV). At the twist boundaries of Ti and hcp Co, the k-mesh lacks some of the cell's symmetry along its long axis, which the DFT code may warn of. The effect wasn't measured.", "values": [{"property": "volume that one dissolved atom adds", "value": 7.197, "unit": "Å³"}, {"property": "free energy of segregation to the boundaries", "value": -1.461, "unit": "eV"}, {"property": "segregation energy at the deepest site that was calculated", "value": -1.673, "unit": "eV"}], "free_energy_of_segregation_eV_by_kelvin": {"400": -1.461, "500": -1.461, "600": -1.461, "700": -1.462, "800": -1.463, "900": -1.464}, "report": "Ru is hcp here, with a = 2.704 Å, c = 4.262 Å and a bulk modulus of 339 GPa.\nIn the grain, I (in place of one Ru, 12 neighbours at 2.71–2.78 Å and the next at 3.79) changes the volume by +7.20 Å³, or +53% of one Ru atom's. The learned potential PET-OMat relaxed that cell, and r²SCAN relaxed it further.\nThe energy to move one I from the grain to each site, without vibrations, so that a negative one attracts it. The learned potential PET-OMat picked and first relaxed these sites, and r²SCAN in the DFT code relaxed them further wherever its forces asked for that. A site's number names a place in that clean boundary, and is the same for every solute in this metal. Its count can take in other sites that are nearly alike.\n  Σ7(21-30) tilt, clean 1.90 J/m² at 0 K:\n    -1.67 eV, counted as 6.6 sites/nm² (in place of one Ru, 0.1 Å from site 2, 10 neighbours at 2.61–2.94 Å and the next at 3.57)\n    -1.48 eV, counted as 6.6 sites/nm² (in place of one Ru, 0.2 Å from site 3, 9 neighbours at 2.49–2.86 Å and the next at 3.27)\n  (11-22) twin, clean 0.77 J/m² at 0 K:\n    -0.67 eV, counted as 16.9 sites/nm² (in place of one Ru, 0.1 Å from site 1, with like sites only 2.50 Å apart, 11 neighbours at 2.56–2.90 Å and the next at 3.58)\n    -0.62 eV, counted as 8.5 sites/nm² (in place of one Ru, 0.1 Å from site 3, with like sites only 2.65 Å apart, 12 neighbours at 2.64–2.90 Å and the next at 3.69)\n  Σ7(0001) twist, clean 1.19 J/m² at 0 K:\n    -1.35 eV, counted as 4.5 sites/nm² (in place of one Ru, with the grains slid, 10 neighbours at 2.54–2.84 Å and the next at 3.52)\nTo the three boundaries together, at 450 K and a quarter of a monolayer, the free energy of segregation is -1.46 eV. It would be -1.39 without the vibrations and thermal expansion, which are the learned potential's, on the structures that it relaxed.", "cells": [{"cell": "clean grain", "k_mesh": [5, 5, 5], "energy_eV": -565507.420461315, "stress_GPa": [[-0.1759, 0.0, -0.0], [0.0, -0.1759, -0.0], [-0.0, -0.0, -0.1115]], "total_site_moment_bohr_magnetons": 0.0, "start_made_by": "the ideal lattice", "start_angstrom": {"symbols": ["Ru", "Ru", "Ru", "Ru", "Ru", "Ru", "Ru", "Ru", "Ru", "Ru", "Ru", "Ru", "Ru", "Ru", "Ru", "Ru", "Ru", "Ru", "Ru", "Ru", "Ru", "Ru", "Ru", "Ru", "Ru", "Ru", "Ru", "Ru", "Ru", "Ru", "Ru", "Ru", "Ru", "Ru", "Ru", "Ru", "Ru", "Ru", "Ru", "Ru", "Ru", "Ru", "Ru", "Ru", "Ru", "Ru", "Ru", "Ru", "Ru", "Ru", "Ru", "Ru", "Ru", "Ru", "Ru", "Ru", "Ru", "Ru", "Ru", "Ru", "Ru", "Ru", "Ru", "Ru", "Ru", "Ru", "Ru", "Ru", "Ru", "Ru", "Ru", "Ru", "Ru", "Ru", "Ru", "Ru", "Ru", "Ru", "Ru", "Ru", "Ru", "Ru", "Ru", "Ru", "Ru", "Ru", "Ru", "Ru", "Ru", "Ru", "Ru", "Ru", "Ru", "Ru", "Ru", "Ru"], "cell": [[10.8148, 0.0, 0.0], [-5.4074, 9.365892, 0.0], [0.0, 0.0, 12.7848]], "positions": [[0.0, 0.0, 0.0], [0.0, 1.560982, 2.1308], [0.0, 0.0, 4.2616], [0.0, 1.560982, 6.3924], [0.0, 0.0, 8.5232], [0.0, 1.560982, 10.654], [-1.35185, 2.341473, 0.0], [-1.35185, 3.902455, 2.1308], [-1.35185, 2.341473, 4.2616], [-1.35185, 3.902455, 6.3924], [-1.35185, 2.341473, 8.5232], [-1.35185, 3.902455, 10.654], [-2.7037, 4.682946, 0.0], [-2.7037, 6.243928, 2.1308], [-2.7037, 4.682946, 4.2616], [-2.7037, 6.243928, 6.3924], [-2.7037, 4.682946, 8.5232], [-2.7037, 6.243928, 10.654], [-4.05555, 7.024419, 0.0], [-4.05555, 8.585401, 2.1308], [-4.05555, 7.024419, 4.2616], [-4.05555, 8.585401, 6.3924], [-4.05555, 7.024419, 8.5232], [-4.05555, 8.585401, 10.654], [2.7037, 0.0, 0.0], [2.7037, 1.560982, 2.1308], [2.7037, 0.0, 4.2616], [2.7037, 1.560982, 6.3924], [2.7037, 0.0, 8.5232], [2.7037, 1.560982, 10.654], [1.35185, 2.341473, 0.0], [1.35185, 3.902455, 2.1308], [1.35185, 2.341473, 4.2616], [1.35185, 3.902455, 6.3924], [1.35185, 2.341473, 8.5232], [1.35185, 3.902455, 10.654], [0.0, 4.682946, 0.0], [0.0, 6.243928, 2.1308], [0.0, 4.682946, 4.2616], [0.0, 6.243928, 6.3924], [0.0, 4.682946, 8.5232], [0.0, 6.243928, 10.654], [-1.35185, 7.024419, 0.0], [-1.35185, 8.585401, 2.1308], [-1.35185, 7.024419, 4.2616], [-1.35185, 8.585401, 6.3924], [-1.35185, 7.024419, 8.5232], [-1.35185, 8.585401, 10.654], [5.4074, 0.0, 0.0], [5.4074, 1.560982, 2.1308], [5.4074, 0.0, 4.2616], [5.4074, 1.560982, 6.3924], [5.4074, 0.0, 8.5232], [5.4074, 1.560982, 10.654], [4.05555, 2.341473, 0.0], [4.05555, 3.902455, 2.1308], [4.05555, 2.341473, 4.2616], [4.05555, 3.902455, 6.3924], [4.05555, 2.341473, 8.5232], [4.05555, 3.902455, 10.654], [2.7037, 4.682946, 0.0], [2.7037, 6.243928, 2.1308], [2.7037, 4.682946, 4.2616], [2.7037, 6.243928, 6.3924], [2.7037, 4.682946, 8.5232], [2.7037, 6.243928, 10.654], [1.35185, 7.024419, 0.0], [1.35185, 8.585401, 2.1308], [1.35185, 7.024419, 4.2616], [1.35185, 8.585401, 6.3924], [1.35185, 7.024419, 8.5232], [1.35185, 8.585401, 10.654], [8.1111, 0.0, 0.0], [8.1111, 1.560982, 2.1308], [8.1111, 0.0, 4.2616], [8.1111, 1.560982, 6.3924], [8.1111, 0.0, 8.5232], [8.1111, 1.560982, 10.654], [6.75925, 2.341473, 0.0], [6.75925, 3.902455, 2.1308], [6.75925, 2.341473, 4.2616], [6.75925, 3.902455, 6.3924], [6.75925, 2.341473, 8.5232], [6.75925, 3.902455, 10.654], [5.4074, 4.682946, 0.0], [5.4074, 6.243928, 2.1308], [5.4074, 4.682946, 4.2616], [5.4074, 6.243928, 6.3924], [5.4074, 4.682946, 8.5232], [5.4074, 6.243928, 10.654], [4.05555, 7.024419, 0.0], [4.05555, 8.585401, 2.1308], [4.05555, 7.024419, 4.2616], [4.05555, 8.585401, 6.3924], [4.05555, 7.024419, 8.5232], [4.05555, 8.585401, 10.654]]}, "relaxed_by_dft_angstrom": {"symbols": ["Ru", "Ru", "Ru", "Ru", "Ru", "Ru", "Ru", "Ru", "Ru", "Ru", "Ru", "Ru", "Ru", "Ru", "Ru", "Ru", "Ru", "Ru", "Ru", "Ru", "Ru", "Ru", "Ru", "Ru", "Ru", "Ru", "Ru", "Ru", "Ru", "Ru", "Ru", "Ru", "Ru", "Ru", "Ru", "Ru", "Ru", "Ru", "Ru", "Ru", "Ru", "Ru", "Ru", "Ru", "Ru", "Ru", "Ru", "Ru", "Ru", "Ru", "Ru", "Ru", "Ru", "Ru", "Ru", "Ru", "Ru", "Ru", "Ru", "Ru", "Ru", "Ru", "Ru", "Ru", "Ru", "Ru", "Ru", "Ru", "Ru", "Ru", "Ru", "Ru", "Ru", "Ru", "Ru", "Ru", "Ru", "Ru", "Ru", "Ru", "Ru", "Ru", "Ru", "Ru", "Ru", "Ru", "Ru", "Ru", "Ru", "Ru", "Ru", "Ru", "Ru", "Ru", "Ru", "Ru"], "cell": [[10.8148, 0.0, 0.0], [-5.4074, 9.365892, 0.0], [0.0, 0.0, 12.7848]], "positions": [[-0.0, -0.0, -0.0], [0.0, 1.560982, 2.1308], [-0.0, -0.0, 4.2616], [0.0, 1.560982, 6.3924], [-0.0, -0.0, 8.5232], [0.0, 1.560982, 10.654], [-1.35185, 2.341473, -0.0], [-1.35185, 3.902455, 2.1308], [-1.35185, 2.341473, 4.2616], [-1.35185, 3.902455, 6.3924], [-1.35185, 2.341473, 8.5232], [-1.35185, 3.902455, 10.654], [-2.7037, 4.682946, -0.0], [-2.7037, 6.243928, 2.1308], [-2.7037, 4.682946, 4.2616], [-2.7037, 6.243928, 6.3924], [-2.7037, 4.682946, 8.5232], [-2.7037, 6.243928, 10.654], [-4.05555, 7.024419, -0.0], [-4.05555, 8.585401, 2.1308], [-4.05555, 7.024419, 4.2616], [-4.05555, 8.585401, 6.3924], [-4.05555, 7.024419, 8.5232], [-4.05555, 8.585401, 10.654], [2.7037, -0.0, -0.0], [2.7037, 1.560982, 2.1308], [2.7037, -0.0, 4.2616], [2.7037, 1.560982, 6.3924], [2.7037, -0.0, 8.5232], [2.7037, 1.560982, 10.654], [1.35185, 2.341473, -0.0], [1.35185, 3.902455, 2.1308], [1.35185, 2.341473, 4.2616], [1.35185, 3.902455, 6.3924], [1.35185, 2.341473, 8.5232], [1.35185, 3.902455, 10.654], [-0.0, 4.682946, -0.0], [0.0, 6.243928, 2.1308], [-0.0, 4.682946, 4.2616], [0.0, 6.243928, 6.3924], [-0.0, 4.682946, 8.5232], [0.0, 6.243928, 10.654], [-1.35185, 7.024419, -0.0], [-1.35185, 8.585401, 2.1308], [-1.35185, 7.024419, 4.2616], [-1.35185, 8.585401, 6.3924], [-1.35185, 7.024419, 8.5232], [-1.35185, 8.585401, 10.654], [5.4074, -0.0, -0.0], [5.4074, 1.560982, 2.1308], [5.4074, -0.0, 4.2616], [5.4074, 1.560982, 6.3924], [5.4074, -0.0, 8.5232], [5.4074, 1.560982, 10.654], [4.05555, 2.341473, -0.0], [4.05555, 3.902455, 2.1308], [4.05555, 2.341473, 4.2616], [4.05555, 3.902455, 6.3924], [4.05555, 2.341473, 8.5232], [4.05555, 3.902455, 10.654], [2.7037, 4.682946, -0.0], [2.7037, 6.243928, 2.1308], [2.7037, 4.682946, 4.2616], [2.7037, 6.243928, 6.3924], [2.7037, 4.682946, 8.5232], [2.7037, 6.243928, 10.654], [1.35185, 7.024419, -0.0], [1.35185, 8.585401, 2.1308], [1.35185, 7.024419, 4.2616], [1.35185, 8.585401, 6.3924], [1.35185, 7.024419, 8.5232], [1.35185, 8.585401, 10.654], [8.1111, -0.0, -0.0], [8.1111, 1.560982, 2.1308], [8.1111, -0.0, 4.2616], [8.1111, 1.560982, 6.3924], [8.1111, -0.0, 8.5232], [8.1111, 1.560982, 10.654], [6.75925, 2.341473, -0.0], [6.75925, 3.902455, 2.1308], [6.75925, 2.341473, 4.2616], [6.75925, 3.902455, 6.3924], [6.75925, 2.341473, 8.5232], [6.75925, 3.902455, 10.654], [5.4074, 4.682946, -0.0], [5.4074, 6.243928, 2.1308], [5.4074, 4.682946, 4.2616], [5.4074, 6.243928, 6.3924], [5.4074, 4.682946, 8.5232], [5.4074, 6.243928, 10.654], [4.05555, 7.024419, -0.0], [4.05555, 8.585401, 2.1308], [4.05555, 7.024419, 4.2616], [4.05555, 8.585401, 6.3924], [4.05555, 7.024419, 8.5232], [4.05555, 8.585401, 10.654]]}}, {"cell": "grain with one I", "site": "in place of one Ru, 12 neighbours at 2.71–2.78 Å and the next at 3.79", "energy_from_the_grain_eV": 0.0, "k_mesh": [5, 5, 5], "energy_eV": -567140.6210179979, "stress_GPa": [[-1.8876, -0.0, -0.0], [-0.0, -1.8876, -0.0], [-0.0, -0.0, -2.3385]], "total_site_moment_bohr_magnetons": 0.0, "start_made_by": "relaxation in the learned potential PET-OMat", "start_angstrom": {"symbols": ["I", "Ru", "Ru", "Ru", "Ru", "Ru", "Ru", "Ru", "Ru", "Ru", "Ru", "Ru", "Ru", "Ru", "Ru", "Ru", "Ru", "Ru", "Ru", "Ru", "Ru", "Ru", "Ru", "Ru", "Ru", "Ru", "Ru", "Ru", "Ru", "Ru", "Ru", "Ru", "Ru", "Ru", "Ru", "Ru", "Ru", "Ru", "Ru", "Ru", "Ru", "Ru", "Ru", "Ru", "Ru", "Ru", "Ru", "Ru", "Ru", "Ru", "Ru", "Ru", "Ru", "Ru", "Ru", "Ru", "Ru", "Ru", "Ru", "Ru", "Ru", "Ru", "Ru", "Ru", "Ru", "Ru", "Ru", "Ru", "Ru", "Ru", "Ru", "Ru", "Ru", "Ru", "Ru", "Ru", "Ru", "Ru", "Ru", "Ru", "Ru", "Ru", "Ru", "Ru", "Ru", "Ru", "Ru", "Ru", "Ru", "Ru", "Ru", "Ru", "Ru", "Ru", "Ru", "Ru"], "cell": [[10.8148, 0.0, 0.0], [-5.4074, 9.365892, 0.0], [0.0, 0.0, 12.7848]], "positions": [[0.000944, 0.003896, 0.004883], [0.000944, 1.606173, 2.196521], [0.000944, 0.003896, 4.267012], [0.000944, 1.562857, 6.397283], [0.000944, 0.003896, 8.527554], [0.000944, 1.606173, 10.598045], [-1.396236, 2.407963, 0.004883], [-1.353007, 3.912408, 2.150615], [-1.35908, 2.34999, 4.280778], [-1.351504, 3.909523, 6.397283], [-1.35908, 2.34999, 8.513788], [-1.353007, 3.912408, 10.643951], [-2.693491, 4.692192, 0.004883], [-2.698561, 6.242976, 2.150615], [-2.703122, 4.686631, 4.271269], [-2.700308, 6.24572, 6.397283], [-2.703122, 4.686631, 8.523298], [-2.698561, 6.242976, 10.643951], [-4.023063, 6.957761, 0.004883], [-4.018844, 8.56865, 2.196521], [-4.054691, 7.018926, 4.280778], [-4.056356, 8.590308, 6.397283], [-4.054691, 7.018926, 8.513788], [-4.018844, 8.56865, 10.598045], [2.781517, 0.011857, 0.004883], [2.704882, 1.565016, 2.140592], [2.712733, 0.008665, 4.280778], [2.706762, 1.566101, 6.397283], [2.712733, 0.008665, 8.513788], [2.704882, 1.565016, 10.653974], [1.398124, 2.407963, 0.004883], [1.354895, 3.912408, 2.150615], [1.360968, 2.34999, 4.280778], [1.353393, 3.909523, 6.397283], [1.360968, 2.34999, 8.513788], [1.354895, 3.912408, 10.643951], [0.000944, 4.68132, 0.004883], [0.000944, 6.247824, 2.134757], [0.000944, 4.691723, 4.270425], [0.000944, 6.247824, 6.397283], [0.000944, 4.691723, 8.524141], [0.000944, 6.247824, 10.659809], [-1.355688, 7.031076, 0.004883], [-1.34461, 8.588089, 2.150615], [-1.346679, 7.025875, 4.270425], [-1.34786, 8.58823, 6.397283], [-1.346679, 7.025875, 8.524141], [-1.34461, 8.588089, 10.643951], [5.408344, -0.006802, 0.004883], [5.408344, 1.566314, 2.141008], [5.408344, 0.00432, 4.271269], [5.408344, 1.567556, 6.397283], [5.408344, 0.00432, 8.523298], [5.408344, 1.566314, 10.653558], [4.058557, 2.34656, 0.004883], [4.057737, 3.905634, 2.141008], [4.055456, 2.34477, 4.267896], [4.058813, 3.905013, 6.397283], [4.055456, 2.34477, 8.52667], [4.057737, 3.905634, 10.653558], [2.695379, 4.692192, 0.004883], [2.700449, 6.242976, 2.150615], [2.705011, 4.686631, 4.271269], [2.702197, 6.24572, 6.397283], [2.705011, 4.686631, 8.523298], [2.700449, 6.242976, 10.643951], [1.357576, 7.031076, 0.004883], [1.346498, 8.588089, 2.150615], [1.348567, 7.025875, 4.270425], [1.349748, 8.58823, 6.397283], [1.348567, 7.025875, 8.524141], [1.346498, 8.588089, 10.643951], [8.035171, 0.011857, 0.004883], [8.111806, 1.565016, 2.140592], [8.103955, 0.008665, 4.280778], [8.109927, 1.566101, 6.397283], [8.103955, 0.008665, 8.513788], [8.111806, 1.565016, 10.653974], [6.758131, 2.34656, 0.004883], [6.758951, 3.905634, 2.141008], [6.761232, 2.34477, 4.267896], [6.757876, 3.905013, 6.397283], [6.761232, 2.34477, 8.52667], [6.758951, 3.905634, 10.653558], [5.408344, 4.68446, 0.004883], [5.408344, 6.247549, 2.140592], [5.408344, 4.688041, 4.267896], [5.408344, 6.245379, 6.397283], [5.408344, 4.688041, 8.52667], [5.408344, 6.247549, 10.653974], [4.024951, 6.957761, 0.004883], [4.020732, 8.56865, 2.196521], [4.056579, 7.018926, 4.280778], [4.058244, 8.590308, 6.397283], [4.056579, 7.018926, 8.513788], [4.020732, 8.56865, 10.598045]]}, "relaxed_by_dft_angstrom": {"symbols": ["I", "Ru", "Ru", "Ru", "Ru", "Ru", "Ru", "Ru", "Ru", "Ru", "Ru", "Ru", "Ru", "Ru", "Ru", "Ru", "Ru", "Ru", "Ru", "Ru", "Ru", "Ru", "Ru", "Ru", "Ru", "Ru", "Ru", "Ru", "Ru", "Ru", "Ru", "Ru", "Ru", "Ru", "Ru", "Ru", "Ru", "Ru", "Ru", "Ru", "Ru", "Ru", "Ru", "Ru", "Ru", "Ru", "Ru", "Ru", "Ru", "Ru", "Ru", "Ru", "Ru", "Ru", "Ru", "Ru", "Ru", "Ru", "Ru", "Ru", "Ru", "Ru", "Ru", "Ru", "Ru", "Ru", "Ru", "Ru", "Ru", "Ru", "Ru", "Ru", "Ru", "Ru", "Ru", "Ru", "Ru", "Ru", "Ru", "Ru", "Ru", "Ru", "Ru", "Ru", "Ru", "Ru", "Ru", "Ru", "Ru", "Ru", "Ru", "Ru", "Ru", "Ru", "Ru", "Ru"], "cell": [[10.8148, 0.0, 0.0], [-5.4074, 9.365892, 0.0], [0.0, 0.0, 12.7848]], "positions": [[0.000944, 0.003896, 0.004883], [0.000944, 1.606871, 2.193617], [0.000944, 0.003896, 4.269668], [0.000944, 1.566737, 6.397283], [0.000944, 0.003896, 8.524898], [0.000944, 1.606871, 10.600949], [-1.400178, 2.406066, 0.004883], [-1.35418, 3.909705, 2.148757], [-1.361135, 2.351662, 4.280092], [-1.352385, 3.911168, 6.397283], [-1.361135, 2.351662, 8.514474], [-1.35418, 3.909705, 10.645809], [-2.696402, 4.690511, 0.004883], [-2.701489, 6.243312, 2.148757], [-2.703165, 4.686606, 4.273183], [-2.699324, 6.244135, 6.397283], [-2.703165, 4.686606, 8.521383], [-2.701489, 6.243312, 10.645809], [-4.026677, 6.955297, 0.004883], [-4.018239, 8.568301, 2.193617], [-4.054271, 7.016311, 4.280092], [-4.052997, 8.588368, 6.397283], [-4.054271, 7.016311, 8.514474], [-4.018239, 8.568301, 10.600949], [2.781845, 0.016219, 0.004883], [2.706242, 1.565801, 2.144986], [2.715208, 0.009609, 4.280092], [2.705106, 1.565145, 6.397283], [2.715208, 0.009609, 8.514474], [2.706242, 1.565801, 10.649581], [1.402066, 2.406066, 0.004883], [1.356068, 3.909705, 2.148757], [1.363023, 2.351662, 4.280092], [1.354273, 3.911168, 6.397283], [1.363023, 2.351662, 8.514474], [1.356068, 3.909705, 10.645809], [0.000944, 4.679562, 0.004883], [0.000944, 6.247824, 2.136678], [0.000944, 4.689223, 4.26717], [0.000944, 6.247824, 6.397283], [0.000944, 4.689223, 8.527396], [0.000944, 6.247824, 10.657888], [-1.357211, 7.031956, 0.004883], [-1.346365, 8.590456, 2.148757], [-1.348845, 7.027125, 4.26717], [-1.345995, 8.58817, 6.397283], [-1.348845, 7.027125, 8.527396], [-1.346365, 8.590456, 10.645809], [5.408344, -0.00344, 0.004883], [5.408344, 1.56586, 2.140747], [5.408344, 0.004369, 4.273183], [5.408344, 1.56824, 6.397283], [5.408344, 0.004369, 8.521383], [5.408344, 1.56586, 10.653819], [4.055103, 2.344566, 0.004883], [4.057344, 3.90586, 2.140747], [4.054275, 2.344088, 4.267552], [4.059405, 3.904671, 6.397283], [4.054275, 2.344088, 8.527014], [4.057344, 3.90586, 10.653819], [2.69829, 4.690511, 0.004883], [2.703377, 6.243312, 2.148757], [2.705053, 4.686606, 4.273183], [2.701212, 6.244135, 6.397283], [2.705053, 4.686606, 8.521383], [2.703377, 6.243312, 10.645809], [1.359099, 7.031956, 0.004883], [1.348253, 8.590456, 2.148757], [1.350733, 7.027125, 4.26717], [1.347883, 8.58817, 6.397283], [1.350733, 7.027125, 8.527396], [1.348253, 8.590456, 10.645809], [8.034844, 0.016219, 0.004883], [8.110446, 1.565801, 2.144986], [8.10148, 0.009609, 4.280092], [8.111582, 1.565145, 6.397283], [8.10148, 0.009609, 8.514474], [8.110446, 1.565801, 10.649581], [6.761585, 2.344566, 0.004883], [6.759344, 3.90586, 2.140747], [6.762414, 2.344088, 4.267552], [6.757283, 3.904671, 6.397283], [6.762414, 2.344088, 8.527014], [6.759344, 3.90586, 10.653819], [5.408344, 4.688449, 0.004883], [5.408344, 6.245979, 2.144986], [5.408344, 4.689405, 4.267552], [5.408344, 6.247291, 6.397283], [5.408344, 4.689405, 8.527014], [5.408344, 6.245979, 10.649581], [4.028565, 6.955297, 0.004883], [4.020127, 8.568301, 2.193617], [4.056159, 7.016311, 4.280092], [4.054885, 8.588368, 6.397283], [4.056159, 7.016311, 8.514474], [4.020127, 8.568301, 10.600949]]}}, {"cell": "clean Σ7(21-30) tilt boundary", "k_mesh": [4, 5, 2], "energy_eV": -518367.3519199305, "stress_GPa": [[-1.9468, 0.0, -0.1943], [0.0, -1.3993, 0.0], [-0.1943, 0.0, 0.2941]], "total_site_moment_bohr_magnetons": 0.0, "start_made_by": "relaxation in the learned potential PET-OMat", "start_angstrom": {"symbols": ["Ru", "Ru", "Ru", "Ru", "Ru", "Ru", "Ru", "Ru", "Ru", "Ru", "Ru", "Ru", "Ru", "Ru", "Ru", "Ru", "Ru", "Ru", "Ru", "Ru", "Ru", "Ru", "Ru", "Ru", "Ru", "Ru", "Ru", "Ru", "Ru", "Ru", "Ru", "Ru", "Ru", "Ru", "Ru", "Ru", "Ru", "Ru", "Ru", "Ru", "Ru", "Ru", "Ru", "Ru", "Ru", "Ru", "Ru", "Ru", "Ru", "Ru", "Ru", "Ru", "Ru", "Ru", "Ru", "Ru", "Ru", "Ru", "Ru", "Ru", "Ru", "Ru", "Ru", "Ru", "Ru", "Ru", "Ru", "Ru", "Ru", "Ru", "Ru", "Ru", "Ru", "Ru", "Ru", "Ru", "Ru", "Ru", "Ru", "Ru", "Ru", "Ru", "Ru", "Ru", "Ru", "Ru", "Ru", "Ru"], "cell": [[8.5232, 0.0, 0.0], [0.0, 7.153318, 0.0], [1.70464, 0.0, 19.963102]], "positions": [[2.776011, 2.467743, 15.39918], [4.81435, 0.773659, 15.719902], [2.808859, 4.809463, 16.422258], [4.910156, 3.308868, 16.615351], [2.728512, 0.270566, 17.133561], [4.891483, 5.930057, 17.470215], [2.756211, 2.788362, 18.078582], [4.881137, 1.284975, 18.338855], [2.767071, 5.379304, 18.95498], [4.892705, 3.832356, 19.229319], [2.755168, 0.773532, 19.828741], [3.191268, 6.391709, 0.158224], [1.053731, 3.332886, 0.757645], [3.179365, 1.785938, 1.031984], [1.065299, 5.880266, 1.648109], [3.190225, 4.376879, 1.908382], [1.054953, 1.235184, 2.516749], [3.217925, 6.894676, 2.853404], [1.03628, 3.856374, 3.371614], [3.137577, 2.355778, 3.564706], [1.132086, 6.391582, 4.267062], [3.170425, 4.697498, 4.587784], [1.891945, 6.044402, 14.569336], [4.115206, 4.350318, 14.248614], [1.859097, 1.232805, 13.546257], [4.0194, 6.885527, 13.353165], [1.939445, 3.847225, 12.834955], [4.038073, 2.353398, 12.4983], [1.911745, 6.365021, 11.889934], [4.048419, 4.861634, 11.62966], [1.900885, 1.802645, 11.013536], [4.036851, 0.255697, 10.739197], [1.912788, 4.350191, 10.139775], [4.033648, 2.81505, 9.847189], [1.909585, 6.909545, 9.247768], [4.045551, 5.362597, 8.973429], [1.898017, 2.303607, 8.357304], [4.034691, 0.800221, 8.097031], [1.908363, 4.811843, 7.488664], [4.006992, 3.318017, 7.15201], [1.927036, 0.279715, 6.6338], [4.087339, 5.932437, 6.440707], [1.83123, 2.814923, 5.738351], [4.054491, 1.120839, 5.417629], [7.037611, 2.467743, 15.39918], [9.07595, 0.773659, 15.719902], [7.070459, 4.809463, 16.422258], [9.171756, 3.308868, 16.615351], [6.990112, 0.270566, 17.133561], [9.153083, 5.930057, 17.470215], [7.017811, 2.788362, 18.078582], [9.142737, 1.284975, 18.338855], [7.028671, 5.379304, 18.95498], [9.154305, 3.832356, 19.229319], [7.016768, 0.773532, 19.828741], [7.452868, 6.391709, 0.158224], [5.315331, 3.332886, 0.757645], [7.440965, 1.785938, 1.031984], [5.326899, 5.880266, 1.648109], [7.451825, 4.376879, 1.908382], [5.316553, 1.235184, 2.516749], [7.479525, 6.894676, 2.853404], [5.29788, 3.856374, 3.371614], [7.399177, 2.355778, 3.564706], [5.393686, 6.391582, 4.267062], [7.432025, 4.697498, 4.587784], [6.153545, 6.044402, 14.569336], [8.376806, 4.350318, 14.248614], [6.120697, 1.232805, 13.546257], [8.281, 6.885527, 13.353165], [6.201045, 3.847225, 12.834955], [8.299673, 2.353398, 12.4983], [6.173345, 6.365021, 11.889934], [8.310019, 4.861634, 11.62966], [6.162485, 1.802645, 11.013536], [8.298451, 0.255697, 10.739197], [6.174388, 4.350191, 10.139775], [8.295248, 2.81505, 9.847189], [6.171185, 6.909545, 9.247768], [8.307151, 5.362597, 8.973429], [6.159617, 2.303607, 8.357304], [8.296291, 0.800221, 8.097031], [6.169963, 4.811843, 7.488664], [8.268592, 3.318017, 7.15201], [6.188636, 0.279715, 6.6338], [8.348939, 5.932437, 6.440707], [6.09283, 2.814923, 5.738351], [8.316091, 1.120839, 5.417629]]}, "relaxed_by_dft_angstrom": {"symbols": ["Ru", "Ru", "Ru", "Ru", "Ru", "Ru", "Ru", "Ru", "Ru", "Ru", "Ru", "Ru", "Ru", "Ru", "Ru", "Ru", "Ru", "Ru", "Ru", "Ru", "Ru", "Ru", "Ru", "Ru", "Ru", "Ru", "Ru", "Ru", "Ru", "Ru", "Ru", "Ru", "Ru", "Ru", "Ru", "Ru", "Ru", "Ru", "Ru", "Ru", "Ru", "Ru", "Ru", "Ru", "Ru", "Ru", "Ru", "Ru", "Ru", "Ru", "Ru", "Ru", "Ru", "Ru", "Ru", "Ru", "Ru", "Ru", "Ru", "Ru", "Ru", "Ru", "Ru", "Ru", "Ru", "Ru", "Ru", "Ru", "Ru", "Ru", "Ru", "Ru", "Ru", "Ru", "Ru", "Ru", "Ru", "Ru", "Ru", "Ru", "Ru", "Ru", "Ru", "Ru", "Ru", "Ru", "Ru", "Ru"], "cell": [[8.5232, 0.0, 0.0], [0.0, 7.153318, 0.0], [1.70464, 0.0, 19.963102]], "positions": [[2.792939, 2.470579, 15.385663], [4.820038, 0.774963, 15.722525], [2.79721, 4.809615, 16.422747], [4.915034, 3.316141, 16.624051], [2.727698, 0.266132, 17.116726], [4.895806, 5.927528, 17.459346], [2.752251, 2.7919, 18.072593], [4.882865, 1.288611, 18.333454], [2.772863, 5.387952, 18.953972], [4.893718, 3.840813, 19.221853], [2.755332, 0.76991, 19.826138], [3.191104, 6.395331, 0.160826], [1.052719, 3.324428, 0.765111], [3.173573, 1.777289, 1.032992], [1.063571, 5.87663, 1.65351], [3.194185, 4.373341, 1.914371], [1.05063, 1.237713, 2.527618], [3.218738, 6.89911, 2.870238], [1.031402, 3.849101, 3.362913], [3.149226, 2.355627, 3.564217], [1.126398, 6.390279, 4.264439], [3.153497, 4.694662, 4.601301], [1.875017, 6.047238, 14.582852], [4.109518, 4.351622, 14.24599], [1.870746, 1.232956, 13.545768], [4.014522, 6.8928, 13.344464], [1.940258, 3.842791, 12.851789], [4.03375, 2.350869, 12.509169], [1.915705, 6.368559, 11.895922], [4.046691, 4.86527, 11.635061], [1.895093, 1.811293, 11.014543], [4.035839, 0.264154, 10.746662], [1.912624, 4.346569, 10.142377], [4.033812, 2.818672, 9.844587], [1.910598, 6.901087, 9.240302], [4.051343, 5.353948, 8.972421], [1.899745, 2.299971, 8.351903], [4.030731, 0.796682, 8.091042], [1.912686, 4.814372, 7.477795], [4.006178, 3.322451, 7.135175], [1.931914, 0.272442, 6.6425], [4.07569, 5.932286, 6.441196], [1.836918, 2.81362, 5.740974], [4.071419, 1.118003, 5.404112], [7.054539, 2.470579, 15.385663], [9.081638, 0.774963, 15.722525], [7.05881, 4.809615, 16.422747], [9.176634, 3.316141, 16.624051], [6.989298, 0.266132, 17.116726], [9.157406, 5.927528, 17.459346], [7.013851, 2.7919, 18.072593], [9.144465, 1.288611, 18.333454], [7.034463, 5.387952, 18.953972], [9.155318, 3.840813, 19.221853], [7.016932, 0.76991, 19.826138], [7.452704, 6.395331, 0.160826], [5.314319, 3.324428, 0.765111], [7.435173, 1.777289, 1.032992], [5.325171, 5.87663, 1.65351], [7.455785, 4.373341, 1.914371], [5.31223, 1.237713, 2.527618], [7.480338, 6.89911, 2.870238], [5.293002, 3.849101, 3.362913], [7.410826, 2.355627, 3.564217], [5.387998, 6.390279, 4.264439], [7.415097, 4.694662, 4.601301], [6.136617, 6.047238, 14.582852], [8.371118, 4.351622, 14.24599], [6.132346, 1.232956, 13.545768], [8.276122, 6.8928, 13.344464], [6.201858, 3.842791, 12.851789], [8.29535, 2.350869, 12.509169], [6.177305, 6.368559, 11.895922], [8.308291, 4.86527, 11.635061], [6.156693, 1.811293, 11.014543], [8.297439, 0.264154, 10.746662], [6.174224, 4.346569, 10.142377], [8.295412, 2.818672, 9.844587], [6.172198, 6.901087, 9.240302], [8.312943, 5.353948, 8.972421], [6.161345, 2.299971, 8.351903], [8.292331, 0.796682, 8.091042], [6.174286, 4.814372, 7.477795], [8.267778, 3.322451, 7.135175], [6.193514, 0.272442, 6.6425], [8.33729, 5.932286, 6.441196], [6.098518, 2.81362, 5.740974], [8.333019, 1.118003, 5.404112]]}}, {"cell": "Σ7(21-30) tilt boundary with one I", "site": "in place of one Ru, 0.1 Å from site 2, 10 neighbours at 2.61–2.94 Å and the next at 3.57", "energy_from_the_grain_eV": -1.673, "k_mesh": [4, 5, 2], "energy_eV": -520002.2164090419, "stress_GPa": [[-3.8553, 0.0278, 0.1784], [0.0278, -2.9376, 0.2339], [0.1784, 0.2339, -2.0261]], "total_site_moment_bohr_magnetons": 0.0, "start_made_by": "relaxation in the learned potential PET-OMat", "start_angstrom": {"symbols": ["Ru", "Ru", "Ru", "Ru", "Ru", "Ru", "Ru", "Ru", "Ru", "Ru", "Ru", "Ru", "Ru", "Ru", "Ru", "Ru", "Ru", "Ru", "Ru", "Ru", "Ru", "Ru", "Ru", "Ru", "Ru", "Ru", "Ru", "Ru", "Ru", "Ru", "Ru", "Ru", "Ru", "Ru", "Ru", "Ru", "Ru", "Ru", "Ru", "Ru", "Ru", "Ru", "I", "Ru", "Ru", "Ru", "Ru", "Ru", "Ru", "Ru", "Ru", "Ru", "Ru", "Ru", "Ru", "Ru", "Ru", "Ru", "Ru", "Ru", "Ru", "Ru", "Ru", "Ru", "Ru", "Ru", "Ru", "Ru", "Ru", "Ru", "Ru", "Ru", "Ru", "Ru", "Ru", "Ru", "Ru", "Ru", "Ru", "Ru", "Ru", "Ru", "Ru", "Ru", "Ru", "Ru", "Ru", "Ru"], "cell": [[8.5232, 0.0, 0.0], [0.0, 7.153318, 0.0], [1.70464, 0.0, 19.963102]], "positions": [[2.804757, 2.482743, 15.380776], [4.825387, 0.794509, 15.724938], [2.814842, 4.82179, 16.425661], [4.928848, 3.331808, 16.618178], [2.73938, 0.283355, 17.113504], [4.911894, 5.946577, 17.451346], [2.766289, 2.809524, 18.059275], [4.898851, 1.309836, 18.325231], [2.788501, 5.410851, 18.942256], [4.911393, 3.861404, 19.206346], [2.774145, 0.794543, 19.811915], [3.208384, 6.422313, 0.146194], [1.070338, 3.345716, 0.736267], [3.197571, 1.803421, 1.017969], [1.080563, 5.908609, 1.629409], [3.214747, 4.399565, 1.877968], [1.072747, 1.26034, 2.494607], [3.231843, 6.923157, 2.872882], [1.032235, 3.903117, 3.285836], [3.215087, 2.384304, 3.533621], [1.10622, 6.417783, 4.252173], [3.19968, 4.81901, 4.545106], [1.858714, 6.043398, 14.602943], [4.106866, 4.356894, 14.254429], [1.86613, 1.220017, 13.559674], [4.001745, 6.886044, 13.364961], [1.931918, 3.83131, 12.880548], [4.02277, 2.339721, 12.538825], [1.904928, 6.356776, 11.922273], [4.034673, 4.850966, 11.65978], [1.882643, 1.807856, 11.032539], [4.0237, 0.250859, 10.772126], [1.899725, 4.325467, 10.174203], [4.029817, 2.800887, 9.875673], [1.896403, 6.863397, 9.269511], [4.051799, 5.33997, 9.013184], [1.889061, 2.259674, 8.447587], [4.012894, 0.771478, 8.100309], [1.904139, 4.879186, 7.564625], [4.009925, 3.309833, 7.178889], [1.90545, 0.210706, 6.652008], [4.091279, 5.890733, 6.470577], [1.718018, 2.783901, 5.664591], [4.120284, 1.054039, 5.359404], [7.065741, 2.480918, 15.382945], [9.088277, 0.794565, 15.725533], [7.075176, 4.82079, 16.426158], [9.190356, 3.331599, 16.617188], [7.001341, 0.282627, 17.112036], [9.172607, 5.94591, 17.448609], [7.028573, 2.808172, 18.061405], [9.158864, 1.308904, 18.326421], [7.050009, 5.408994, 18.944167], [9.171049, 3.861091, 19.205204], [7.032855, 0.790059, 19.814028], [7.467251, 6.419119, 0.145205], [5.335396, 3.344096, 0.746286], [7.451754, 1.799729, 1.019377], [5.342688, 5.901564, 1.637691], [7.464853, 4.400058, 1.880474], [5.339902, 1.253864, 2.513278], [7.493713, 6.924484, 2.847285], [5.320428, 3.872934, 3.339481], [7.433643, 2.380982, 3.557759], [5.417131, 6.402068, 4.262259], [7.419791, 4.714338, 4.575748], [6.119492, 6.044526, 14.604054], [8.367765, 4.356658, 14.255797], [6.12561, 1.22179, 13.560931], [8.264277, 6.885763, 13.367843], [6.193532, 3.830325, 12.879195], [8.285534, 2.338884, 12.541988], [6.165433, 6.354133, 11.92568], [8.297218, 4.851112, 11.661022], [6.142509, 1.796813, 11.041885], [8.283363, 0.250916, 10.779022], [6.15925, 4.32731, 10.180832], [8.272858, 2.797898, 9.880706], [6.155512, 6.888111, 9.275768], [8.28426, 5.34014, 9.015456], [6.137667, 2.268874, 8.380692], [8.279967, 0.770123, 8.124588], [6.154037, 4.79414, 7.518655], [8.216986, 3.312555, 7.207228], [6.169682, 0.227171, 6.695209], [8.311206, 5.881979, 6.470383], [6.088977, 2.81155, 5.739547], [8.195779, 1.038354, 5.430516]]}, "relaxed_by_dft_angstrom": {"symbols": ["Ru", "Ru", "Ru", "Ru", "Ru", "Ru", "Ru", "Ru", "Ru", "Ru", "Ru", "Ru", "Ru", "Ru", "Ru", "Ru", "Ru", "Ru", "Ru", "Ru", "Ru", "Ru", "Ru", "Ru", "Ru", "Ru", "Ru", "Ru", "Ru", "Ru", "Ru", "Ru", "Ru", "Ru", "Ru", "Ru", "Ru", "Ru", "Ru", "Ru", "Ru", "Ru", "I", "Ru", "Ru", "Ru", "Ru", "Ru", "Ru", "Ru", "Ru", "Ru", "Ru", "Ru", "Ru", "Ru", "Ru", "Ru", "Ru", "Ru", "Ru", "Ru", "Ru", "Ru", "Ru", "Ru", "Ru", "Ru", "Ru", "Ru", "Ru", "Ru", "Ru", "Ru", "Ru", "Ru", "Ru", "Ru", "Ru", "Ru", "Ru", "Ru", "Ru", "Ru", "Ru", "Ru", "Ru", "Ru"], "cell": [[8.5232, 0.0, 0.0], [0.0, 7.153318, 0.0], [1.70464, 0.0, 19.963102]], "positions": [[2.803549, 2.477293, 15.383175], [4.828881, 0.790884, 15.725143], [2.8195, 4.818387, 16.425495], [4.929972, 3.327311, 16.615258], [2.741286, 0.27816, 17.109994], [4.914267, 5.941478, 17.447342], [2.76954, 2.8043, 18.059477], [4.902213, 1.303624, 18.320967], [2.793618, 5.406539, 18.941452], [4.913202, 3.857214, 19.206277], [2.777258, 0.788193, 19.811336], [3.214399, 6.415661, 0.14448], [1.074829, 3.336018, 0.738171], [3.204466, 1.799961, 1.01319], [1.085177, 5.890642, 1.62928], [3.220039, 4.397773, 1.884038], [1.08054, 1.250393, 2.471494], [3.231079, 6.910924, 2.864536], [1.034597, 3.882244, 3.302629], [3.212539, 2.370906, 3.523228], [1.111149, 6.415302, 4.246549], [3.20855, 4.808759, 4.553532], [1.858767, 6.040776, 14.599967], [4.10603, 4.360536, 14.255584], [1.858723, 1.221983, 13.55975], [4.001112, 6.888645, 13.367422], [1.930129, 3.834729, 12.882037], [4.020277, 2.344328, 12.546072], [1.90174, 6.361755, 11.921863], [4.030097, 4.857267, 11.659728], [1.876538, 1.812404, 11.034947], [4.019966, 0.257702, 10.772337], [1.895718, 4.330916, 10.16701], [4.024133, 2.804068, 9.88207], [1.895863, 6.877303, 9.260755], [4.042798, 5.355673, 9.013335], [1.875497, 2.27042, 8.461758], [4.014083, 0.782433, 8.106201], [1.902766, 4.889077, 7.554294], [4.015964, 3.310949, 7.196756], [1.895628, 0.235683, 6.631967], [4.091483, 5.905566, 6.470964], [1.73354, 2.777238, 5.690489], [4.103907, 1.068456, 5.369888], [7.064592, 2.478766, 15.384307], [9.090988, 0.793786, 15.723663], [7.079756, 4.819434, 16.427151], [9.190204, 3.327504, 16.614652], [7.005662, 0.27838, 17.111054], [9.175874, 5.940221, 17.443406], [7.030909, 2.803258, 18.063399], [9.162317, 1.302644, 18.322768], [7.05439, 5.405053, 18.944387], [9.175555, 3.854046, 19.203921], [7.034799, 0.782669, 19.809835], [7.474823, 6.411729, 0.145231], [5.340621, 3.33886, 0.745823], [7.454007, 1.795895, 1.011241], [5.349142, 5.891978, 1.639162], [7.468502, 4.390046, 1.878406], [5.340646, 1.246129, 2.502735], [7.496004, 6.917291, 2.840299], [5.330669, 3.867561, 3.339084], [7.435629, 2.358712, 3.546155], [5.418924, 6.402428, 4.267014], [7.441256, 4.708029, 4.566287], [6.121661, 6.041338, 14.600917], [8.366299, 4.358983, 14.255561], [6.1218, 1.222664, 13.561747], [8.263628, 6.886904, 13.366744], [6.190817, 3.833506, 12.881808], [8.281847, 2.345458, 12.543987], [6.162703, 6.356498, 11.9233], [8.294068, 4.857567, 11.66062], [6.137647, 1.800687, 11.047761], [8.28058, 0.259416, 10.779913], [6.156309, 4.334199, 10.178091], [8.267068, 2.802409, 9.886854], [6.154473, 6.896965, 9.278077], [8.286025, 5.349723, 9.010873], [6.125884, 2.277397, 8.386694], [8.277412, 0.780964, 8.123403], [6.143656, 4.797882, 7.539458], [8.214747, 3.330007, 7.214472], [6.154025, 0.242944, 6.695472], [8.30249, 5.887033, 6.472682], [6.095408, 2.835048, 5.745127], [8.169666, 1.031492, 5.429874]]}}, {"cell": "Σ7(21-30) tilt boundary with one I", "site": "in place of one Ru, 0.2 Å from site 3, 9 neighbours at 2.49–2.86 Å and the next at 3.27", "energy_from_the_grain_eV": -1.475, "k_mesh": [4, 5, 2], "energy_eV": -520001.9789684987, "stress_GPa": [[-3.7114, 0.0627, -0.5484], [0.0627, -2.8344, 0.0348], [-0.5484, 0.0348, -2.7983]], "total_site_moment_bohr_magnetons": 0.0, "start_made_by": "relaxation in the learned potential PET-OMat", "start_angstrom": {"symbols": ["Ru", "Ru", "Ru", "Ru", "Ru", "Ru", "Ru", "Ru", "Ru", "Ru", "Ru", "Ru", "Ru", "Ru", "Ru", "Ru", "Ru", "Ru", "Ru", "Ru", "Ru", "Ru", "Ru", "Ru", "Ru", "Ru", "Ru", "Ru", "Ru", "Ru", "Ru", "Ru", "Ru", "Ru", "Ru", "Ru", "Ru", "Ru", "Ru", "Ru", "Ru", "Ru", "Ru", "Ru", "Ru", "Ru", "Ru", "Ru", "Ru", "Ru", "Ru", "Ru", "Ru", "Ru", "Ru", "Ru", "Ru", "Ru", "Ru", "Ru", "Ru", "Ru", "Ru", "Ru", "Ru", "I", "Ru", "Ru", "Ru", "Ru", "Ru", "Ru", "Ru", "Ru", "Ru", "Ru", "Ru", "Ru", "Ru", "Ru", "Ru", "Ru", "Ru", "Ru", "Ru", "Ru", "Ru", "Ru"], "cell": [[8.5232, 0.0, 0.0], [0.0, 7.153318, 0.0], [1.70464, 0.0, 19.963102]], "positions": [[2.788948, 2.477236, 15.383579], [4.808866, 0.783557, 15.714119], [2.785542, 4.803505, 16.421867], [4.904539, 3.313421, 16.618254], [2.71395, 0.265871, 17.099148], [4.882301, 5.928865, 17.435685], [2.735094, 2.787375, 18.061567], [4.86481, 1.284255, 18.318433], [2.755259, 5.392905, 18.934666], [4.871003, 3.844576, 19.198875], [2.737162, 0.763866, 19.801161], [3.168409, 6.38772, 0.147423], [1.037299, 3.32483, 0.742012], [3.148608, 1.783577, 1.000108], [1.036772, 5.869547, 1.635002], [3.15001, 4.362972, 1.895909], [1.036419, 1.257483, 2.479684], [3.188261, 6.910919, 2.804362], [1.013325, 3.855748, 3.378608], [3.106311, 2.339856, 3.582195], [1.184996, 6.476267, 4.25032], [3.15115, 4.709087, 4.595192], [1.880715, 6.054534, 14.596063], [4.119675, 4.358644, 14.26415], [1.884484, 1.228497, 13.556731], [4.025102, 6.891134, 13.360801], [1.955773, 3.842111, 12.881289], [4.048531, 2.35238, 12.538107], [1.934264, 6.364804, 11.919066], [4.065042, 4.861011, 11.662334], [1.916699, 1.811602, 11.044223], [4.057835, 0.264468, 10.775317], [1.93963, 4.341997, 10.178823], [4.058456, 2.816218, 9.875532], [1.936839, 6.901683, 9.276936], [4.069551, 5.360004, 9.013474], [1.937502, 2.291266, 8.389917], [4.057119, 0.792433, 8.125508], [1.959495, 4.810478, 7.527363], [4.044779, 3.325146, 7.169705], [1.966672, 0.275276, 6.678074], [4.102048, 5.932405, 6.454457], [1.86116, 2.831201, 5.78862], [4.066293, 1.159447, 5.449479], [7.051017, 2.476197, 15.382184], [9.072995, 0.783355, 15.714905], [7.04732, 4.802322, 16.421281], [9.168212, 3.314687, 16.61855], [6.973744, 0.265458, 17.096447], [9.143796, 5.928898, 17.432639], [6.995602, 2.784954, 18.056069], [9.126403, 1.283865, 18.313861], [7.012243, 5.389298, 18.931446], [9.135746, 3.839745, 19.209052], [6.99144, 0.763582, 19.799067], [7.429235, 6.388077, 0.136653], [5.278109, 3.32395, 0.7268], [7.414844, 1.778109, 0.991299], [5.292953, 5.853383, 1.635426], [7.429036, 4.340975, 1.833611], [5.266321, 1.251255, 2.472222], [7.457952, 6.962925, 2.767886], [5.216842, 3.805625, 3.302134], [7.372312, 2.24551, 3.551567], [5.298308, 6.463713, 4.229251], [7.316945, 4.8377, 4.573651], [6.140956, 6.055042, 14.596433], [8.381067, 4.359696, 14.26582], [6.143677, 1.229077, 13.556357], [8.286444, 6.890968, 13.362421], [6.216636, 3.842148, 12.879701], [8.310922, 2.352037, 12.542845], [6.195149, 6.364849, 11.919293], [8.328696, 4.861536, 11.665738], [6.176336, 1.812792, 11.044667], [8.317513, 0.26632, 10.780244], [6.194209, 4.343458, 10.182787], [8.319279, 2.814762, 9.883927], [6.195359, 6.896581, 9.270698], [8.340792, 5.350075, 9.026067], [6.186369, 2.290017, 8.385218], [8.319197, 0.789832, 8.128182], [6.188821, 4.812137, 7.566072], [8.316821, 3.322354, 7.24922], [6.203959, 0.281819, 6.667146], [8.391459, 5.948674, 6.516198], [6.176818, 2.793689, 5.766708], [8.370341, 1.151726, 5.459767]]}, "relaxed_by_dft_angstrom": {"symbols": ["Ru", "Ru", "Ru", "Ru", "Ru", "Ru", "Ru", "Ru", "Ru", "Ru", "Ru", "Ru", "Ru", "Ru", "Ru", "Ru", "Ru", "Ru", "Ru", "Ru", "Ru", "Ru", "Ru", "Ru", "Ru", "Ru", "Ru", "Ru", "Ru", "Ru", "Ru", "Ru", "Ru", "Ru", "Ru", "Ru", "Ru", "Ru", "Ru", "Ru", "Ru", "Ru", "Ru", "Ru", "Ru", "Ru", "Ru", "Ru", "Ru", "Ru", "Ru", "Ru", "Ru", "Ru", "Ru", "Ru", "Ru", "Ru", "Ru", "Ru", "Ru", "Ru", "Ru", "Ru", "Ru", "I", "Ru", "Ru", "Ru", "Ru", "Ru", "Ru", "Ru", "Ru", "Ru", "Ru", "Ru", "Ru", "Ru", "Ru", "Ru", "Ru", "Ru", "Ru", "Ru", "Ru", "Ru", "Ru"], "cell": [[8.5232, 0.0, 0.0], [0.0, 7.153318, 0.0], [1.70464, 0.0, 19.963102]], "positions": [[2.793612, 2.474307, 15.383759], [4.810685, 0.786255, 15.715072], [2.798204, 4.802957, 16.421838], [4.911998, 3.312418, 16.613545], [2.721394, 0.26717, 17.096684], [4.891534, 5.930974, 17.430668], [2.745961, 2.785933, 18.063212], [4.877037, 1.287268, 18.314439], [2.767523, 5.393632, 18.931423], [4.883528, 3.846644, 19.19599], [2.752484, 0.759311, 19.799645], [3.182818, 6.391886, 0.142517], [1.0512, 3.327144, 0.735855], [3.155448, 1.7926, 0.999068], [1.060582, 5.867719, 1.625582], [3.165242, 4.369709, 1.882707], [1.050278, 1.249492, 2.477603], [3.205202, 6.917348, 2.812309], [1.038851, 3.832752, 3.376571], [3.142129, 2.355729, 3.581433], [1.167797, 6.475212, 4.242055], [3.161421, 4.722522, 4.587179], [1.871088, 6.048743, 14.600872], [4.114589, 4.360524, 14.263012], [1.878978, 1.223592, 13.558294], [4.016746, 6.887097, 13.364716], [1.945594, 3.8407, 12.883984], [4.03778, 2.352327, 12.543524], [1.922057, 6.362045, 11.920437], [4.052934, 4.860713, 11.664973], [1.89969, 1.809697, 11.049248], [4.048931, 0.2645, 10.779871], [1.928533, 4.340296, 10.179083], [4.043721, 2.813852, 9.87722], [1.925906, 6.897271, 9.286795], [4.054778, 5.356138, 9.021246], [1.923871, 2.286707, 8.395425], [4.043772, 0.788656, 8.13046], [1.944349, 4.803573, 7.532664], [4.032171, 3.320766, 7.173796], [1.952025, 0.257942, 6.688613], [4.102162, 5.911742, 6.463012], [1.851572, 2.828912, 5.786946], [4.021669, 1.131712, 5.46476], [7.056529, 2.474696, 15.3808], [9.079308, 0.791658, 15.714644], [7.053166, 4.802318, 16.419866], [9.176874, 3.315294, 16.614634], [6.983076, 0.267233, 17.087485], [9.152483, 5.928947, 17.41461], [7.00544, 2.785292, 18.054785], [9.138473, 1.286094, 18.312732], [7.025524, 5.392783, 18.925088], [9.148099, 3.843711, 19.206985], [7.001244, 0.766504, 19.793405], [7.44362, 6.383571, 0.128324], [5.296221, 3.329718, 0.724136], [7.426457, 1.780072, 0.986443], [5.298646, 5.856536, 1.629355], [7.444241, 4.337698, 1.821711], [5.284964, 1.25658, 2.44453], [7.465475, 6.955221, 2.727591], [5.22994, 3.827439, 3.310364], [7.369114, 2.217199, 3.564098], [5.325614, 6.491919, 4.235356], [7.364746, 4.836991, 4.530934], [6.134716, 6.051644, 14.597962], [8.378547, 4.363095, 14.265374], [6.13243, 1.227445, 13.55816], [8.276871, 6.891764, 13.367208], [6.207699, 3.84117, 12.886616], [8.301737, 2.349849, 12.555773], [6.185632, 6.363421, 11.921384], [8.315322, 4.862296, 11.671177], [6.163827, 1.811608, 11.0497], [8.3067, 0.265147, 10.785769], [6.181952, 4.344208, 10.185982], [8.306627, 2.817025, 9.888297], [6.179696, 6.895466, 9.274406], [8.328236, 5.353587, 9.02236], [6.171839, 2.293284, 8.385282], [8.300549, 0.791901, 8.132935], [6.168431, 4.804178, 7.59057], [8.308212, 3.325589, 7.278363], [6.183677, 0.288968, 6.671999], [8.360899, 5.955609, 6.519023], [6.171675, 2.810824, 5.757106], [8.36652, 1.171312, 5.484219]]}}, {"cell": "clean (11-22) twin boundary", "k_mesh": [5, 5, 2], "energy_eV": -471251.61963105586, "stress_GPa": [[1.8758, 0.0, -0.0], [0.0, 1.0378, 0.0626], [-0.0, 0.0626, -0.0302]], "total_site_moment_bohr_magnetons": 0.0, "start_made_by": "relaxation in the learned potential PET-OMat", "start_angstrom": {"symbols": ["Ru", "Ru", "Ru", "Ru", "Ru", "Ru", "Ru", "Ru", "Ru", "Ru", "Ru", "Ru", "Ru", "Ru", "Ru", "Ru", "Ru", "Ru", "Ru", "Ru", "Ru", "Ru", "Ru", "Ru", "Ru", "Ru", "Ru", "Ru", "Ru", "Ru", "Ru", "Ru", "Ru", "Ru", "Ru", "Ru", "Ru", "Ru", "Ru", "Ru", "Ru", "Ru", "Ru", "Ru", "Ru", "Ru", "Ru", "Ru", "Ru", "Ru", "Ru", "Ru", "Ru", "Ru", "Ru", "Ru", "Ru", "Ru", "Ru", "Ru", "Ru", "Ru", "Ru", "Ru", "Ru", "Ru", "Ru", "Ru", "Ru", "Ru", "Ru", "Ru", "Ru", "Ru", "Ru", "Ru", "Ru", "Ru", "Ru", "Ru"], "cell": [[4.682946, 5.046903, -0.0], [-4.682946, 5.046903, -0.0], [0.0, -1.429956, 23.09771]], "positions": [[1.936356, 5.600171, 18.012226], [-1.932537, 3.076719, 18.012226], [-0.398132, -0.16113, 19.093845], [0.40195, 2.362321, 19.093845], [1.94678, 4.169196, 20.263036], [-1.942961, 1.645745, 20.263036], [-0.384989, 3.447389, 21.38852], [0.388808, 0.923937, 21.38852], [-2.73082, 2.715819, 22.542495], [2.734638, 5.239271, 22.542495], [-0.389347, 8.474634, 0.574299], [0.393165, 5.951182, 0.574299], [1.956483, 2.696162, 1.728274], [-1.952665, 5.219613, 1.728274], [-0.394693, 7.021257, 2.853759], [-4.284434, 4.497806, 2.853759], [-2.739604, 6.30468, 4.02295], [2.743423, 3.781229, 4.02295], [-0.405117, 5.590282, 5.104569], [0.408935, 8.113734, 5.104569], [-0.401537, 6.307587, 16.762403], [0.405355, 3.784136, 16.762403], [1.936608, 5.595296, 15.511534], [2.750156, 3.071845, 15.511534], [-0.398147, 4.881123, 14.43096], [0.401965, 2.357672, 14.43096], [1.9464, 4.161735, 13.259635], [-1.942581, 1.638284, 13.259635], [-0.386938, 3.440941, 12.138965], [0.390757, 5.964393, 12.138965], [1.954535, 2.702609, 10.977829], [2.73223, 5.22606, 10.977829], [-0.395073, 1.981815, 9.85716], [0.398891, 4.505266, 9.85716], [1.943326, 6.30933, 8.685835], [2.743438, 3.785878, 8.685835], [-0.404865, 5.595157, 7.605261], [0.408683, 3.071705, 7.605261], [1.939936, 4.882866, 6.354392], [-1.936118, 7.406317, 6.354392], [-2.74659, 5.600171, 18.012226], [2.750408, 3.076719, 18.012226], [-0.398132, 4.885773, 19.093845], [0.40195, 7.409224, 19.093845], [-2.736166, 4.169196, 20.263036], [-1.942961, 6.692647, 20.263036], [4.297956, 3.447389, 21.38852], [0.388808, 5.97084, 21.38852], [1.952126, 2.715819, 22.542495], [-1.948308, 5.239271, 22.542495], [-0.389347, 3.427731, 0.574299], [0.393165, 0.904279, 0.574299], [1.956483, 7.743064, 1.728274], [2.730281, 5.219613, 1.728274], [-0.394693, 1.974354, 2.853759], [0.398511, 4.497806, 2.853759], [1.943341, 6.30468, 4.02295], [-1.939523, 3.781229, 4.02295], [-0.405117, 0.54338, 5.104569], [0.408935, 3.066831, 5.104569], [-0.401537, 1.260684, 16.762403], [-4.277591, 3.784136, 16.762403], [-2.746338, 5.595296, 15.511534], [-1.93279, 3.071845, 15.511534], [-0.398147, -0.16578, 14.43096], [0.401965, 7.404574, 14.43096], [-2.736546, 4.161735, 13.259635], [-1.942581, 6.685187, 13.259635], [-0.386938, 8.487844, 12.138965], [0.390757, 0.91749, 12.138965], [-2.728411, 2.702609, 10.977829], [-1.950716, 5.22606, 10.977829], [-0.395073, 7.028718, 9.85716], [-4.284054, 4.505266, 9.85716], [-2.73962, 6.30933, 8.685835], [-1.939508, 3.785878, 8.685835], [-0.404865, 0.548254, 7.605261], [0.408683, 8.118608, 7.605261], [-2.743009, 4.882866, 6.354392], [-1.936118, 2.359414, 6.354392]]}, "relaxed_by_dft_angstrom": {"symbols": ["Ru", "Ru", "Ru", "Ru", "Ru", "Ru", "Ru", "Ru", "Ru", "Ru", "Ru", "Ru", "Ru", "Ru", "Ru", "Ru", "Ru", "Ru", "Ru", "Ru", "Ru", "Ru", "Ru", "Ru", "Ru", "Ru", "Ru", "Ru", "Ru", "Ru", "Ru", "Ru", "Ru", "Ru", "Ru", "Ru", "Ru", "Ru", "Ru", "Ru", "Ru", "Ru", "Ru", "Ru", "Ru", "Ru", "Ru", "Ru", "Ru", "Ru", "Ru", "Ru", "Ru", "Ru", "Ru", "Ru", "Ru", "Ru", "Ru", "Ru", "Ru", "Ru", "Ru", "Ru", "Ru", "Ru", "Ru", "Ru", "Ru", "Ru", "Ru", "Ru", "Ru", "Ru", "Ru", "Ru", "Ru", "Ru", "Ru", "Ru"], "cell": [[4.682946, 5.046903, 0.0], [-4.682946, 5.046903, 0.0], [0.0, -1.429956, 23.09771]], "positions": [[1.939258, 5.599033, 18.01309], [-1.93544, 3.075581, 18.01309], [-0.406529, -0.155664, 19.085657], [0.410347, 2.367787, 19.085657], [1.948109, 4.169616, 20.267463], [-1.94429, 1.646165, 20.267463], [-0.388038, 3.449269, 21.385978], [0.391856, 0.925818, 21.385978], [-2.73107, 2.711311, 22.546359], [2.734889, 5.234763, 22.546359], [-0.389597, 8.479142, 0.570435], [0.393416, 5.95569, 0.570435], [1.953435, 2.694281, 1.730817], [-1.949617, 5.217732, 1.730817], [-0.393364, 7.020837, 2.849332], [-4.285763, 4.497385, 2.849332], [-2.748002, 6.299214, 4.031138], [2.75182, 3.775763, 4.031138], [-0.402215, 5.59142, 5.103704], [0.406033, 8.114872, 5.103704], [-0.407131, 6.328487, 16.761617], [0.41095, 3.805036, 16.761617], [1.941139, 5.592477, 15.512982], [2.745625, 3.069026, 15.512982], [-0.407214, 4.881771, 14.439165], [0.411032, 2.35832, 14.439165], [1.949992, 4.158378, 13.253565], [-1.946174, 1.634926, 13.253565], [-0.389799, 3.446224, 12.144681], [0.393618, 5.969675, 12.144681], [1.951674, 2.697327, 10.972114], [2.735091, 5.220778, 10.972114], [-0.391481, 1.985172, 9.86323], [0.395299, 4.508624, 9.86323], [1.934259, 6.308682, 8.67763], [2.752505, 3.78523, 8.67763], [-0.400334, 5.597976, 7.603812], [0.404152, 3.074524, 7.603812], [1.934342, 4.861966, 6.355178], [-1.930523, 7.385417, 6.355178], [-2.743688, 5.599033, 18.01309], [2.747506, 3.075581, 18.01309], [-0.406529, 4.891239, 19.085657], [0.410347, 7.41469, 19.085657], [-2.734837, 4.169616, 20.267463], [-1.94429, 6.693068, 20.267463], [4.294908, 3.449269, 21.385978], [0.391856, 5.972721, 21.385978], [1.951876, 2.711311, 22.546359], [-1.948057, 5.234763, 22.546359], [-0.389597, 3.432239, 0.570435], [0.393416, 0.908787, 0.570435], [1.953435, 7.741184, 1.730817], [2.733329, 5.217732, 1.730817], [-0.393364, 1.973934, 2.849332], [0.397183, 4.497385, 2.849332], [1.934944, 6.299214, 4.031138], [-1.931126, 3.775763, 4.031138], [-0.402215, 0.544517, 5.103704], [0.406033, 3.067969, 5.103704], [-0.407131, 1.281584, 16.761617], [-4.271996, 3.805036, 16.761617], [-2.741807, 5.592477, 15.512982], [-1.937321, 3.069026, 15.512982], [-0.407214, -0.165132, 14.439165], [0.411032, 7.405223, 14.439165], [-2.732954, 4.158378, 13.253565], [-1.946174, 6.681829, 13.253565], [-0.389799, 8.493127, 12.144681], [0.393618, 0.922772, 12.144681], [-2.731272, 2.697327, 10.972114], [-1.947855, 5.220778, 10.972114], [-0.391481, 7.032075, 9.86323], [-4.287647, 4.508624, 9.86323], [-2.748687, 6.308682, 8.67763], [-1.930441, 3.78523, 8.67763], [-0.400334, 0.551073, 7.603812], [0.404152, 8.121427, 7.603812], [-2.748604, 4.861966, 6.355178], [-1.930523, 2.338514, 6.355178]]}}, {"cell": "(11-22) twin boundary with one I", "site": "in place of one Ru, 0.1 Å from site 1, with like sites only 2.50 Å apart, 11 neighbours at 2.56–2.90 Å and the next at 3.58", "energy_from_the_grain_eV": -0.667, "k_mesh": [5, 5, 2], "energy_eV": -472885.4955882479, "stress_GPa": [[-0.0833, 0.069, -0.3745], [0.069, -1.1775, 0.0831], [-0.3745, 0.0831, -2.3386]], "total_site_moment_bohr_magnetons": 0.0, "start_made_by": "relaxation in the learned potential PET-OMat", "start_angstrom": {"symbols": ["Ru", "Ru", "Ru", "Ru", "Ru", "Ru", "Ru", "Ru", "Ru", "Ru", "Ru", "Ru", "Ru", "Ru", "Ru", "Ru", "Ru", "Ru", "Ru", "Ru", "Ru", "Ru", "Ru", "Ru", "Ru", "Ru", "Ru", "Ru", "Ru", "Ru", "Ru", "Ru", "Ru", "Ru", "Ru", "Ru", "Ru", "Ru", "Ru", "Ru", "Ru", "Ru", "Ru", "Ru", "Ru", "Ru", "Ru", "Ru", "Ru", "Ru", "Ru", "Ru", "Ru", "Ru", "Ru", "Ru", "Ru", "Ru", "Ru", "Ru", "Ru", "Ru", "Ru", "Ru", "Ru", "Ru", "Ru", "Ru", "Ru", "Ru", "Ru", "Ru", "Ru", "Ru", "Ru", "Ru", "I", "Ru", "Ru", "Ru"], "cell": [[4.682946, 5.046903, 0.0], [-4.682946, 5.046903, 0.0], [0.0, -1.429956, 23.09771]], "positions": [[1.942114, 5.599733, 18.023169], [-1.932052, 3.076471, 18.022501], [-0.404981, -0.15488, 19.091396], [0.41203, 2.36774, 19.090465], [1.946487, 4.169154, 20.268787], [-1.945102, 1.646273, 20.26888], [-0.391746, 3.449462, 21.382989], [0.388096, 0.924931, 21.384072], [-2.736223, 2.709483, 22.539636], [2.729031, 5.232518, 22.539973], [-0.397584, 8.476453, 0.560188], [0.385219, 5.953292, 0.563302], [1.942543, 2.692278, 1.71663], [-1.960511, 5.216322, 1.717161], [-0.404679, 7.016186, 2.837846], [-4.294485, 4.488149, 2.82742], [-2.758441, 6.295327, 4.017665], [2.72611, 3.75782, 4.007672], [-0.41754, 5.591204, 5.088736], [0.402108, 8.113051, 5.093285], [-0.399471, 6.331354, 16.776259], [0.417784, 3.80625, 16.774863], [1.952858, 5.592802, 15.530378], [2.7568, 3.070994, 15.529728], [-0.39605, 4.885333, 14.459696], [0.423024, 2.362295, 14.464052], [1.965266, 4.161266, 13.276516], [-1.930412, 1.634157, 13.27937], [-0.36577, 3.448443, 12.169039], [0.410267, 5.973671, 12.172598], [1.969108, 2.697629, 10.993532], [2.75477, 5.222958, 10.992512], [-0.386691, 2.04159, 9.961297], [0.415217, 4.52828, 9.900629], [1.917528, 6.327611, 8.72074], [2.749527, 3.770729, 8.689858], [-0.39449, 5.61017, 7.615367], [0.418953, 3.152962, 7.616434], [1.867947, 4.848972, 6.272679], [-1.930703, 7.398098, 6.351571], [-2.74078, 5.599941, 18.022955], [2.751007, 3.07667, 18.022065], [-0.40509, 4.891981, 19.091793], [0.411662, 7.414159, 19.090568], [-2.736885, 4.169177, 20.268894], [-1.94559, 6.692665, 20.269226], [4.290917, 3.448157, 21.383109], [0.388787, 5.972051, 21.383948], [1.945022, 2.709459, 22.53987], [-1.953826, 5.232937, 22.539842], [-0.398284, 3.430369, 0.560454], [0.385381, 0.905903, 0.558891], [1.943513, 7.740853, 1.714612], [2.721477, 5.213108, 1.714577], [-0.40139, 1.967495, 2.829164], [0.383463, 4.489857, 2.834666], [1.923803, 6.289524, 4.013892], [-1.942367, 3.771352, 3.999206], [-0.427015, 0.528429, 5.035356], [0.378049, 3.059361, 5.090678], [-0.400044, 1.28331, 16.776838], [-4.264408, 3.806782, 16.775369], [-2.728772, 5.595318, 15.529448], [-1.925391, 3.070484, 15.529452], [-0.392943, -0.163067, 14.460412], [0.424015, 7.406545, 14.462856], [-2.716107, 4.159766, 13.28112], [-1.931721, 6.686051, 13.27047], [-0.377159, 8.495033, 12.181499], [0.412798, 0.919455, 12.184123], [-2.711319, 2.694245, 11.00417], [-1.924652, 5.218568, 11.004068], [-0.380167, 7.044438, 9.87443], [-4.25009, 4.486553, 9.933151], [-2.662404, 6.328909, 8.723263], [-1.914581, 3.795415, 8.692631], [-0.340637, 0.610299, 7.594976], [0.455635, 8.071524, 7.622327], [-2.690555, 4.862194, 6.309596], [-1.982317, 2.362344, 6.300703]]}, "relaxed_by_dft_angstrom": {"symbols": ["Ru", "Ru", "Ru", "Ru", "Ru", "Ru", "Ru", "Ru", "Ru", "Ru", "Ru", "Ru", "Ru", "Ru", "Ru", "Ru", "Ru", "Ru", "Ru", "Ru", "Ru", "Ru", "Ru", "Ru", "Ru", "Ru", "Ru", "Ru", "Ru", "Ru", "Ru", "Ru", "Ru", "Ru", "Ru", "Ru", "Ru", "Ru", "Ru", "Ru", "Ru", "Ru", "Ru", "Ru", "Ru", "Ru", "Ru", "Ru", "Ru", "Ru", "Ru", "Ru", "Ru", "Ru", "Ru", "Ru", "Ru", "Ru", "Ru", "Ru", "Ru", "Ru", "Ru", "Ru", "Ru", "Ru", "Ru", "Ru", "Ru", "Ru", "Ru", "Ru", "Ru", "Ru", "Ru", "Ru", "I", "Ru", "Ru", "Ru"], "cell": [[4.682946, 5.046903, 0.0], [-4.682946, 5.046903, 0.0], [0.0, -1.429956, 23.09771]], "positions": [[1.943066, 5.597839, 18.021842], [-1.933039, 3.074716, 18.023288], [-0.405689, -0.1556, 19.091819], [0.412141, 2.367668, 19.090598], [1.94821, 4.168897, 20.267755], [-1.947041, 1.646526, 20.268541], [-0.390916, 3.450066, 21.380405], [0.388176, 0.925875, 21.384508], [-2.736316, 2.711182, 22.53932], [2.730307, 5.232117, 22.537692], [-0.396888, 8.478152, 0.557331], [0.386144, 5.956823, 0.562894], [1.945428, 2.694297, 1.713003], [-1.960361, 5.217465, 1.712426], [-0.407467, 7.021526, 2.836045], [-4.294733, 4.494279, 2.831178], [-2.749314, 6.303005, 4.010876], [2.723287, 3.75935, 3.9971], [-0.421945, 5.585814, 5.0829], [0.402738, 8.109663, 5.09265], [-0.398056, 6.33067, 16.776679], [0.414887, 3.805371, 16.776134], [1.952679, 5.591271, 15.532745], [2.757004, 3.069824, 15.529091], [-0.397154, 4.882327, 14.461319], [0.423276, 2.361849, 14.465512], [1.963467, 4.154581, 13.280976], [-1.928042, 1.628422, 13.284292], [-0.364069, 3.448073, 12.161658], [0.410974, 5.97135, 12.175568], [1.968289, 2.691892, 11.00139], [2.754287, 5.222977, 11.001313], [-0.391137, 2.034286, 9.966945], [0.417609, 4.52842, 9.902649], [1.925815, 6.319602, 8.726914], [2.746048, 3.75753, 8.697997], [-0.392361, 5.607817, 7.603669], [0.423759, 3.153471, 7.614401], [1.879785, 4.861418, 6.266936], [-1.921795, 7.405999, 6.353903], [-2.740865, 5.598675, 18.021621], [2.750157, 3.074907, 18.021335], [-0.405957, 4.890261, 19.092605], [0.411137, 7.412354, 19.090655], [-2.736278, 4.170269, 20.268378], [-1.946734, 6.691653, 20.267547], [4.292226, 3.448549, 21.383149], [0.390181, 5.972217, 21.382933], [1.943481, 2.710599, 22.537918], [-1.95263, 5.233817, 22.538037], [-0.39692, 3.43008, 0.557426], [0.38806, 0.907087, 0.560042], [1.943089, 7.742527, 1.708851], [2.721284, 5.214931, 1.715356], [-0.402532, 1.965832, 2.826028], [0.383709, 4.492176, 2.834466], [1.923078, 6.298049, 4.011848], [-1.943475, 3.772855, 3.990935], [-0.440757, 0.532821, 5.035612], [0.37561, 3.065127, 5.088908], [-0.399733, 1.28219, 16.775708], [-4.265382, 3.804976, 16.778052], [-2.730112, 5.592924, 15.530311], [-1.92543, 3.071336, 15.529773], [-0.394488, -0.160744, 14.462989], [0.422572, 7.405835, 14.466918], [-2.716183, 4.157515, 13.28105], [-1.931627, 6.685102, 13.273238], [-0.379976, 8.487776, 12.185817], [0.411445, 0.910676, 12.191178], [-2.707491, 2.686524, 11.010415], [-1.925902, 5.215501, 11.006409], [-0.380203, 7.037183, 9.871711], [-4.25629, 4.483006, 9.935555], [-2.655124, 6.330985, 8.724641], [-1.917586, 3.795036, 8.687477], [-0.345878, 0.605274, 7.59474], [0.464235, 8.068136, 7.634044], [-2.700044, 4.882414, 6.298667], [-1.986829, 2.390903, 6.308956]]}}, {"cell": "(11-22) twin boundary with one I", "site": "in place of one Ru, 0.1 Å from site 3, with like sites only 2.65 Å apart, 12 neighbours at 2.64–2.90 Å and the next at 3.69", "energy_from_the_grain_eV": -0.62, "k_mesh": [5, 5, 2], "energy_eV": -472885.45310026145, "stress_GPa": [[-0.2219, -0.2693, 0.0153], [-0.2693, -1.2668, 0.0707], [0.0153, 0.0707, -2.158]], "total_site_moment_bohr_magnetons": 0.0, "start_made_by": "relaxation in the learned potential PET-OMat", "start_angstrom": {"symbols": ["Ru", "Ru", "Ru", "Ru", "Ru", "Ru", "Ru", "Ru", "Ru", "Ru", "Ru", "Ru", "Ru", "Ru", "Ru", "Ru", "Ru", "Ru", "Ru", "Ru", "Ru", "Ru", "Ru", "Ru", "Ru", "Ru", "Ru", "Ru", "Ru", "Ru", "Ru", "Ru", "Ru", "Ru", "Ru", "Ru", "Ru", "Ru", "Ru", "Ru", "Ru", "Ru", "Ru", "Ru", "Ru", "Ru", "Ru", "Ru", "Ru", "Ru", "Ru", "Ru", "Ru", "Ru", "Ru", "Ru", "Ru", "Ru", "Ru", "Ru", "Ru", "I", "Ru", "Ru", "Ru", "Ru", "Ru", "Ru", "Ru", "Ru", "Ru", "Ru", "Ru", "Ru", "Ru", "Ru", "Ru", "Ru", "Ru", "Ru"], "cell": [[4.682946, 5.046903, 0.0], [-4.682946, 5.046903, 0.0], [0.0, -1.429956, 23.09771]], "positions": [[1.950246, 5.59172, 18.030344], [-1.871155, 3.065087, 18.067135], [-0.424933, -0.126997, 19.150404], [0.418702, 2.367509, 19.107243], [1.948422, 4.176196, 20.303045], [-1.945387, 1.653708, 20.301444], [-0.386864, 3.455101, 21.417342], [0.397054, 0.93455, 21.420691], [-2.727787, 2.718965, 22.574268], [2.737127, 5.241597, 22.576647], [-0.386695, 8.48423, 0.594099], [0.397842, 5.96175, 0.591463], [1.955995, 2.699309, 1.749417], [-1.946614, 5.223645, 1.749208], [-0.390624, 7.02558, 2.862351], [-4.28272, 4.502172, 2.863273], [-2.74552, 6.303909, 4.040579], [2.754797, 3.780358, 4.041026], [-0.398386, 5.595904, 5.108803], [0.407933, 8.119001, 5.108633], [-0.440284, 6.26424, 16.7648], [0.410606, 3.80083, 16.765019], [1.951743, 5.583936, 15.505685], [2.661199, 3.054294, 15.486818], [-0.391976, 4.889155, 14.417762], [0.416923, 2.354398, 14.426522], [1.949185, 4.162197, 13.227371], [-1.949014, 1.639404, 13.229297], [-0.389474, 3.449316, 12.122634], [0.392647, 5.974528, 12.129187], [1.954255, 2.699253, 10.960458], [2.736363, 5.225163, 10.951826], [-0.388772, 1.989406, 9.850098], [0.398803, 4.511414, 9.85228], [1.936098, 6.311856, 8.669287], [2.754116, 3.787679, 8.669417], [-0.397382, 5.600628, 7.601359], [0.406768, 3.077142, 7.599407], [1.937243, 4.864986, 6.35514], [-1.92798, 7.387502, 6.355939], [-2.712301, 5.633677, 18.067596], [2.665793, 3.063362, 18.047182], [-0.390503, 4.901216, 19.116467], [0.419355, 7.38553, 19.169593], [-2.724632, 4.176608, 20.287753], [-1.934571, 6.702873, 20.30295], [4.297653, 3.461867, 21.422739], [0.391845, 5.980586, 21.411263], [1.955465, 2.71539, 22.567489], [-1.946564, 5.239448, 22.570841], [-0.386254, 3.438971, 0.593111], [0.396273, 0.914698, 0.592358], [1.955711, 7.746773, 1.749166], [2.735083, 5.222276, 1.748456], [-0.391261, 1.978559, 2.863243], [0.400228, 4.501216, 2.863495], [1.937315, 6.303657, 4.040987], [-1.928554, 3.780737, 4.041375], [-0.398799, 0.548865, 5.10827], [0.407816, 3.072026, 5.10864], [-0.395087, 1.315481, 16.766662], [-4.182852, 3.687669, 16.768607], [-2.711652, 5.625826, 15.468], [-1.874938, 3.0566, 15.469596], [-0.425825, -0.141501, 14.386089], [0.418428, 7.37293, 14.364422], [-2.724236, 4.162462, 13.243348], [-1.937676, 6.688072, 13.226602], [-0.387959, 8.503581, 12.117647], [0.397724, 0.92837, 12.120247], [-2.728796, 2.702896, 10.953809], [-1.947228, 5.22262, 10.95791], [-0.389353, 7.03478, 9.849163], [-4.28571, 4.511177, 9.851145], [-2.746484, 6.311479, 8.669018], [-1.927696, 3.788663, 8.66893], [-0.39768, 0.553919, 7.600449], [0.406491, 8.124386, 7.59937], [-2.745854, 4.865081, 6.35608], [-1.928325, 2.340691, 6.355767]]}, "relaxed_by_dft_angstrom": {"symbols": ["Ru", "Ru", "Ru", "Ru", "Ru", "Ru", "Ru", "Ru", "Ru", "Ru", "Ru", "Ru", "Ru", "Ru", "Ru", "Ru", "Ru", "Ru", "Ru", "Ru", "Ru", "Ru", "Ru", "Ru", "Ru", "Ru", "Ru", "Ru", "Ru", "Ru", "Ru", "Ru", "Ru", "Ru", "Ru", "Ru", "Ru", "Ru", "Ru", "Ru", "Ru", "Ru", "Ru", "Ru", "Ru", "Ru", "Ru", "Ru", "Ru", "Ru", "Ru", "Ru", "Ru", "Ru", "Ru", "Ru", "Ru", "Ru", "Ru", "Ru", "Ru", "I", "Ru", "Ru", "Ru", "Ru", "Ru", "Ru", "Ru", "Ru", "Ru", "Ru", "Ru", "Ru", "Ru", "Ru", "Ru", "Ru", "Ru", "Ru"], "cell": [[4.682946, 5.046903, 0.0], [-4.682946, 5.046903, 0.0], [0.0, -1.429956, 23.09771]], "positions": [[1.946703, 5.597404, 18.017873], [-1.871296, 3.066732, 18.070361], [-0.419089, -0.137816, 19.132772], [0.416663, 2.361374, 19.103516], [1.951609, 4.174186, 20.293949], [-1.951192, 1.650765, 20.297253], [-0.388304, 3.450872, 21.418392], [0.394246, 0.930913, 21.418252], [-2.728367, 2.722938, 22.573632], [2.738485, 5.241144, 22.569786], [-0.38673, 8.481797, 0.595382], [0.398021, 5.959887, 0.592198], [1.956202, 2.697408, 1.746542], [-1.945843, 5.224148, 1.747562], [-0.389259, 7.026615, 2.863236], [-4.282771, 4.501932, 2.862084], [-2.744931, 6.300182, 4.038331], [2.753093, 3.77933, 4.039285], [-0.399385, 5.594406, 5.112339], [0.408319, 8.118078, 5.109251], [-0.423351, 6.279046, 16.767285], [0.388027, 3.810717, 16.76622], [1.949608, 5.589908, 15.516507], [2.656045, 3.066544, 15.49445], [-0.391474, 4.884535, 14.409481], [0.41716, 2.35232, 14.431298], [1.953634, 4.161473, 13.235952], [-1.95129, 1.638335, 13.232123], [-0.390607, 3.446434, 12.122201], [0.397066, 5.970113, 12.132657], [1.953272, 2.698947, 10.964312], [2.73791, 5.227334, 10.958093], [-0.389754, 1.990034, 9.848877], [0.399953, 4.512356, 9.853562], [1.936864, 6.30947, 8.672301], [2.755493, 3.790157, 8.670865], [-0.397595, 5.599907, 7.601291], [0.406378, 3.076231, 7.600385], [1.938029, 4.864266, 6.357458], [-1.9287, 7.38914, 6.357168], [-2.699681, 5.628342, 18.071318], [2.656139, 3.074506, 18.040449], [-0.390856, 4.894319, 19.12571], [0.412836, 7.374136, 19.174132], [-2.726835, 4.174782, 20.287795], [-1.938058, 6.704325, 20.30056], [4.301134, 3.461347, 21.426348], [0.393716, 5.975175, 21.406924], [1.952431, 2.714242, 22.563763], [-1.947091, 5.244623, 22.570082], [-0.387294, 3.437829, 0.595085], [0.397274, 0.909486, 0.59247], [1.956155, 7.743634, 1.745458], [2.73568, 5.222721, 1.748496], [-0.390655, 1.977202, 2.862389], [0.399723, 4.498556, 2.864537], [1.936896, 6.304089, 4.039654], [-1.927443, 3.780668, 4.042409], [-0.398998, 0.548409, 5.108769], [0.409033, 3.070042, 5.108552], [-0.395805, 1.325474, 16.767255], [-4.188637, 3.709766, 16.768307], [-2.698438, 5.621365, 15.46256], [-1.872723, 3.058928, 15.464185], [-0.420862, -0.147166, 14.404341], [0.414846, 7.36464, 14.360744], [-2.723878, 4.162216, 13.242198], [-1.938631, 6.692161, 13.228591], [-0.38487, 8.503823, 12.112877], [0.395853, 0.926843, 12.121766], [-2.728883, 2.709981, 10.954188], [-1.94636, 5.230895, 10.958168], [-0.388136, 7.034533, 9.848619], [-4.284117, 4.509596, 9.850623], [-2.74588, 6.311002, 8.671598], [-1.927921, 3.788888, 8.670646], [-0.397943, 0.552528, 7.598766], [0.407508, 8.123398, 7.601584], [-2.745153, 4.865401, 6.355734], [-1.930025, 2.341873, 6.351419]]}}, {"cell": "clean Σ7(0001) twist boundary", "k_mesh": [5, 5, 1], "energy_eV": -494812.4085025816, "stress_GPa": [[0.6578, 0.0154, 0.0758], [0.0154, 0.58, 0.4806], [0.0758, 0.4806, -0.583]], "total_site_moment_bohr_magnetons": 0.0, "start_made_by": "relaxation in the learned potential PET-OMat", "start_angstrom": {"symbols": ["Ru", "Ru", "Ru", "Ru", "Ru", "Ru", "Ru", "Ru", "Ru", "Ru", "Ru", "Ru", "Ru", "Ru", "Ru", "Ru", "Ru", "Ru", "Ru", "Ru", "Ru", "Ru", "Ru", "Ru", "Ru", "Ru", "Ru", "Ru", "Ru", "Ru", "Ru", "Ru", "Ru", "Ru", "Ru", "Ru", "Ru", "Ru", "Ru", "Ru", "Ru", "Ru", "Ru", "Ru", "Ru", "Ru", "Ru", "Ru", "Ru", "Ru", "Ru", "Ru", "Ru", "Ru", "Ru", "Ru", "Ru", "Ru", "Ru", "Ru", "Ru", "Ru", "Ru", "Ru", "Ru", "Ru", "Ru", "Ru", "Ru", "Ru", "Ru", "Ru", "Ru", "Ru", "Ru", "Ru", "Ru", "Ru", "Ru", "Ru", "Ru", "Ru", "Ru", "Ru"], "cell": [[6.75925, 2.341473, 0.0], [1.35185, 7.024419, 0.0], [0.225308, 2.809767, 25.827049]], "positions": [[0.902868, 3.211576, 22.634739], [6.273424, 4.771866, 20.570507], [2.272997, 5.568204, 22.641307], [0.995891, 4.755861, 20.528429], [3.634771, 7.895809, 22.659712], [2.262351, 7.191777, 20.583], [4.953037, 10.230827, 22.644286], [3.587868, 9.466134, 20.482817], [4.951775, 5.563034, 22.679891], [3.578474, 4.743721, 20.551294], [6.321469, 7.865378, 22.657082], [4.992962, 7.099325, 20.512741], [7.659033, 10.244788, 22.645814], [6.302421, 9.418321, 20.603267], [0.686711, 0.401295, 1.081702], [7.665914, 11.79725, 24.779835], [2.037118, 2.747386, 1.080806], [0.915997, 4.772589, 24.774962], [3.38613, 5.085299, 1.077103], [2.259016, 7.119687, 24.779676], [4.741876, 7.427949, 1.081066], [3.609691, 9.457248, 24.762253], [4.742724, 2.742212, 1.099537], [3.611227, 4.769961, 24.778631], [6.094287, 5.078427, 1.082655], [4.96678, 7.113478, 24.78574], [7.437415, 7.425723, 1.085965], [6.316775, 9.451075, 24.780367], [2.073836, 7.429092, 5.292091], [7.447708, 8.988986, 3.225661], [2.058842, 2.777042, 5.256673], [0.695641, 1.953935, 3.215358], [3.355308, 5.101786, 5.345286], [2.030174, 4.332796, 3.208727], [4.771797, 7.448068, 5.310386], [3.399852, 6.637977, 3.18046], [4.764372, 2.740607, 5.386003], [3.401707, 1.964692, 3.215275], [6.095573, 5.000514, 5.281654], [4.718445, 4.304192, 3.206577], [7.356886, 7.44464, 5.325313], [6.078654, 6.628881, 3.219114], [1.527866, 5.028132, 16.110754], [6.664718, 7.181141, 18.223745], [4.035603, 4.066397, 16.116173], [2.498455, 3.848061, 18.25843], [7.931295, 10.066205, 16.132493], [6.378504, 9.893301, 18.171444], [3.668701, 6.715937, 16.137154], [2.118374, 6.446765, 18.192878], [6.184978, 5.710265, 16.138042], [4.672639, 5.524188, 18.300774], [3.288831, 9.412189, 16.096887], [0.430285, 2.116533, 18.216664], [5.777623, 8.407314, 16.131516], [4.251338, 8.155354, 18.227038], [1.547048, 5.052375, 11.862162], [6.749485, 7.171768, 13.999498], [4.0543, 4.053639, 11.860983], [2.508498, 3.827598, 13.985798], [7.913766, 10.072383, 11.869683], [6.371462, 9.851587, 13.999765], [3.662779, 6.722991, 11.852136], [2.12053, 6.497933, 13.99763], [6.176185, 5.726581, 11.863688], [4.634583, 5.501326, 14.008517], [1.924368, 2.37216, 11.861516], [0.383234, 2.151433, 13.992624], [5.788143, 8.395804, 11.874574], [4.242523, 8.169536, 14.001038], [1.635983, 5.043784, 7.643166], [6.769664, 7.19568, 9.746989], [4.04586, 4.058929, 7.639888], [2.518893, 3.815795, 9.731402], [7.87046, 10.105978, 7.635613], [5.010824, 2.811502, 9.765272], [3.630803, 6.701983, 7.554616], [2.112703, 6.516207, 9.725546], [6.170389, 5.782035, 7.66414], [4.627182, 5.50647, 9.725727], [1.912656, 2.330351, 7.690208], [0.361871, 2.15711, 9.729363], [5.796156, 8.373907, 7.608014], [4.259148, 8.157594, 9.742872]]}, "relaxed_by_dft_angstrom": {"symbols": ["Ru", "Ru", "Ru", "Ru", "Ru", "Ru", "Ru", "Ru", "Ru", "Ru", "Ru", "Ru", "Ru", "Ru", "Ru", "Ru", "Ru", "Ru", "Ru", "Ru", "Ru", "Ru", "Ru", "Ru", "Ru", "Ru", "Ru", "Ru", "Ru", "Ru", "Ru", "Ru", "Ru", "Ru", "Ru", "Ru", "Ru", "Ru", "Ru", "Ru", "Ru", "Ru", "Ru", "Ru", "Ru", "Ru", "Ru", "Ru", "Ru", "Ru", "Ru", "Ru", "Ru", "Ru", "Ru", "Ru", "Ru", "Ru", "Ru", "Ru", "Ru", "Ru", "Ru", "Ru", "Ru", "Ru", "Ru", "Ru", "Ru", "Ru", "Ru", "Ru", "Ru", "Ru", "Ru", "Ru", "Ru", "Ru", "Ru", "Ru", "Ru", "Ru", "Ru", "Ru"], "cell": [[6.75925, 2.341473, 0.0], [1.35185, 7.024419, 0.0], [0.225308, 2.809767, 25.827049]], "positions": [[0.908792, 3.205476, 22.630252], [6.289533, 4.764894, 20.567296], [2.272858, 5.557547, 22.635755], [0.986373, 4.737231, 20.539075], [3.629604, 7.889319, 22.662644], [2.272736, 7.161603, 20.574546], [4.957556, 10.221301, 22.638516], [3.597254, 9.46409, 20.501941], [4.958827, 5.553173, 22.67764], [3.583399, 4.739599, 20.54551], [6.322589, 7.866634, 22.65319], [4.987436, 7.086538, 20.51908], [7.662405, 10.235023, 22.640287], [6.300674, 9.409823, 20.586335], [0.688528, 0.401273, 1.095444], [7.66629, 11.79822, 24.766783], [2.039298, 2.750667, 1.087625], [0.918363, 4.769259, 24.771678], [3.388663, 5.08893, 1.098839], [2.262864, 7.117142, 24.771539], [4.740085, 7.43395, 1.097937], [3.609862, 9.453592, 24.751876], [4.745325, 2.746498, 1.110454], [3.615456, 4.765013, 24.762643], [6.093595, 5.081548, 1.091955], [4.967098, 7.110065, 24.763826], [7.437149, 7.429977, 1.088748], [6.317033, 9.448626, 24.774463], [2.062757, 7.436791, 5.297872], [7.445714, 8.995305, 3.231039], [2.064392, 2.788939, 5.275507], [0.695929, 1.963811, 3.220875], [3.366294, 5.114991, 5.339251], [2.032436, 4.332841, 3.21257], [4.76922, 7.453279, 5.315918], [3.395908, 6.647746, 3.182224], [4.759841, 2.743291, 5.36512], [3.399234, 1.97564, 3.221279], [6.088373, 5.031912, 5.288662], [4.727035, 4.310366, 3.203161], [7.369325, 7.462649, 5.316503], [6.082201, 6.64078, 3.224191], [1.530126, 5.043136, 16.115482], [6.673588, 7.184978, 18.225622], [4.039669, 4.070057, 16.118487], [2.489797, 3.851593, 18.252466], [7.925754, 10.073951, 16.134712], [6.375124, 9.906801, 18.189666], [3.66809, 6.725406, 16.140739], [2.125283, 6.468551, 18.201953], [6.18271, 5.722132, 16.143165], [4.661313, 5.544233, 18.273199], [3.285354, 9.416169, 16.100107], [0.416734, 2.141605, 18.21412], [5.780229, 8.416187, 16.133762], [4.257736, 8.169572, 18.232619], [1.549224, 5.049625, 11.85374], [6.744457, 7.173854, 14.006943], [4.054473, 4.050647, 11.844917], [2.507241, 3.82872, 14.003605], [7.910844, 10.067573, 11.860994], [6.368734, 9.854477, 14.011397], [3.661501, 6.720672, 11.840802], [2.120823, 6.497823, 14.005657], [6.172593, 5.725614, 11.855891], [4.633011, 5.502563, 14.019895], [1.923936, 2.368489, 11.849815], [0.383732, 2.155296, 13.99988], [5.786143, 8.393932, 11.855855], [4.23963, 8.171379, 14.016644], [1.622238, 5.03875, 7.640122], [6.764555, 7.179211, 9.741753], [4.036976, 4.044691, 7.632622], [2.513121, 3.805672, 9.728886], [7.878681, 10.081303, 7.640669], [5.010843, 2.807336, 9.762901], [3.637635, 6.68282, 7.584277], [2.112224, 6.502581, 9.719521], [6.159208, 5.759993, 7.656279], [4.624528, 5.495915, 9.721134], [1.912095, 2.314523, 7.671173], [0.364678, 2.149043, 9.725783], [5.803502, 8.370088, 7.613211], [4.252063, 8.153317, 9.739669]]}}, {"cell": "Σ7(0001) twist boundary with one I", "site": "in place of one Ru, with the grains slid, 10 neighbours at 2.54–2.84 Å and the next at 3.52", "energy_from_the_grain_eV": -1.354, "k_mesh": [5, 5, 1], "energy_eV": -496446.9643667828, "stress_GPa": [[-1.4815, -0.0027, 0.0307], [-0.0027, -1.4877, -0.147], [0.0307, -0.147, -3.1888]], "total_site_moment_bohr_magnetons": 0.0, "start_made_by": "relaxation in the learned potential PET-OMat", "start_angstrom": {"symbols": ["Ru", "Ru", "Ru", "Ru", "Ru", "Ru", "Ru", "Ru", "Ru", "Ru", "Ru", "Ru", "Ru", "Ru", "Ru", "Ru", "Ru", "Ru", "Ru", "Ru", "Ru", "Ru", "Ru", "Ru", "Ru", "Ru", "Ru", "Ru", "Ru", "Ru", "Ru", "Ru", "Ru", "Ru", "Ru", "Ru", "Ru", "Ru", "Ru", "Ru", "Ru", "Ru", "Ru", "Ru", "Ru", "Ru", "Ru", "Ru", "Ru", "I", "Ru", "Ru", "Ru", "Ru", "Ru", "Ru", "Ru", "Ru", "Ru", "Ru", "Ru", "Ru", "Ru", "Ru", "Ru", "Ru", "Ru", "Ru", "Ru", "Ru", "Ru", "Ru", "Ru", "Ru", "Ru", "Ru", "Ru", "Ru", "Ru", "Ru", "Ru", "Ru", "Ru", "Ru"], "cell": [[6.75925, 2.341473, 0.0], [1.35185, 7.024419, 0.0], [0.225308, 2.809767, 25.827049]], "positions": [[0.828402, 2.864561, 22.686955], [6.208741, 4.375912, 20.556724], [2.205748, 5.161453, 22.690462], [0.898934, 4.373724, 20.554776], [3.563503, 7.56295, 22.701393], [2.20729, 6.731056, 20.732636], [4.905558, 9.881059, 22.666239], [3.538647, 9.127832, 20.616555], [4.920966, 5.21593, 22.676548], [3.598343, 4.414973, 20.560847], [6.26738, 7.530457, 22.682035], [4.888785, 6.838454, 20.569423], [7.579857, 9.886142, 22.693218], [6.237913, 9.080619, 20.55736], [0.625914, 0.048904, 1.133368], [7.602533, 11.450727, 24.796678], [1.978619, 2.391008, 1.109445], [0.850991, 4.417311, 24.806981], [3.321775, 4.742454, 1.125628], [2.201696, 6.762329, 24.803593], [4.677639, 7.085378, 1.115719], [3.545744, 9.110657, 24.791298], [4.680167, 2.402882, 1.118615], [3.562493, 4.420491, 24.784069], [6.02879, 4.73639, 1.108857], [4.903006, 6.765952, 24.787104], [7.378129, 7.082955, 1.108357], [6.250158, 9.100239, 24.789077], [1.9851, 7.042689, 5.402268], [7.384093, 8.646753, 3.242385], [1.975406, 2.357872, 5.281039], [0.603336, 1.610142, 3.225947], [3.245135, 4.774321, 5.304534], [1.960351, 3.949057, 3.232778], [4.733211, 7.099035, 5.327918], [3.334759, 6.31535, 3.236315], [4.702563, 2.447877, 5.276679], [3.344129, 1.61897, 3.238162], [6.008747, 4.737535, 5.351679], [4.679018, 3.986292, 3.212764], [7.397615, 7.094727, 5.306094], [6.032729, 6.292925, 3.203256], [1.582673, 5.366978, 16.060729], [6.704081, 7.472969, 18.268962], [4.098346, 4.397142, 16.094309], [2.540344, 4.094553, 18.225987], [7.943015, 10.472077, 16.0518], [6.354689, 10.267104, 18.276355], [3.789288, 7.082792, 16.061109], [2.189024, 6.888329, 18.201841], [6.242951, 6.078209, 16.106309], [4.789389, 5.772302, 18.217617], [3.354836, 9.727, 16.105096], [0.466527, 2.668134, 18.274893], [5.875122, 8.776202, 16.094801], [4.404345, 8.563207, 18.24885], [1.613706, 5.400624, 11.849548], [6.809651, 7.520317, 13.977824], [4.123074, 4.395498, 11.828119], [2.571667, 4.166256, 13.984111], [7.978194, 10.418204, 11.842588], [6.42536, 10.204128, 13.975573], [3.728786, 7.072623, 11.83872], [2.189368, 6.851508, 13.995892], [6.237677, 6.072399, 11.826859], [4.700378, 5.841545, 13.978267], [1.99503, 2.725179, 11.838588], [0.454802, 2.5133, 13.976011], [5.854964, 8.741515, 11.830258], [4.318616, 8.528083, 13.980158], [1.637445, 5.410703, 7.598714], [6.839589, 7.499569, 9.726169], [4.197606, 4.371777, 7.609624], [2.584929, 4.192703, 9.726561], [7.966525, 10.432807, 7.63787], [5.090514, 3.149658, 9.719249], [3.708195, 7.071073, 7.680121], [2.172976, 6.83978, 9.750596], [6.211705, 6.066101, 7.554514], [4.693457, 5.843198, 9.707703], [1.986731, 2.752073, 7.670036], [0.439672, 2.504852, 9.720082], [5.828755, 8.666045, 7.663702], [4.293249, 8.51643, 9.720255]]}, "relaxed_by_dft_angstrom": {"symbols": ["Ru", "Ru", "Ru", "Ru", "Ru", "Ru", "Ru", "Ru", "Ru", "Ru", "Ru", "Ru", "Ru", "Ru", "Ru", "Ru", "Ru", "Ru", "Ru", "Ru", "Ru", "Ru", "Ru", "Ru", "Ru", "Ru", "Ru", "Ru", "Ru", "Ru", "Ru", "Ru", "Ru", "Ru", "Ru", "Ru", "Ru", "Ru", "Ru", "Ru", "Ru", "Ru", "Ru", "Ru", "Ru", "Ru", "Ru", "Ru", "Ru", "I", "Ru", "Ru", "Ru", "Ru", "Ru", "Ru", "Ru", "Ru", "Ru", "Ru", "Ru", "Ru", "Ru", "Ru", "Ru", "Ru", "Ru", "Ru", "Ru", "Ru", "Ru", "Ru", "Ru", "Ru", "Ru", "Ru", "Ru", "Ru", "Ru", "Ru", "Ru", "Ru", "Ru", "Ru"], "cell": [[6.75925, 2.341473, 0.0], [1.35185, 7.024419, 0.0], [0.225308, 2.809767, 25.827049]], "positions": [[0.829749, 2.860179, 22.694234], [6.195598, 4.39383, 20.57048], [2.207138, 5.163288, 22.69092], [0.892494, 4.371252, 20.543551], [3.573994, 7.559541, 22.692157], [2.197586, 6.753728, 20.737916], [4.90331, 9.882132, 22.661566], [3.54128, 9.117824, 20.607717], [4.912828, 5.214621, 22.675291], [3.595064, 4.396847, 20.579011], [6.270721, 7.524188, 22.689223], [4.917676, 6.824958, 20.570791], [7.578398, 9.886144, 22.695525], [6.23278, 9.091756, 20.583389], [0.627375, 0.041529, 1.131391], [7.606043, 11.438672, 24.799983], [1.977007, 2.377631, 1.110451], [0.851741, 4.413042, 24.797827], [3.322339, 4.731356, 1.112183], [2.201455, 6.757707, 24.80869], [4.682762, 7.068114, 1.114603], [3.54663, 9.10688, 24.796363], [4.681427, 2.39209, 1.11645], [3.562761, 4.417309, 24.799838], [6.032416, 4.726403, 1.12158], [4.905804, 6.760769, 24.803272], [7.376604, 7.071816, 1.118358], [6.250951, 9.092143, 24.784885], [1.985236, 7.020112, 5.382087], [7.390702, 8.630888, 3.242155], [1.969664, 2.331614, 5.281208], [0.611201, 1.594067, 3.222059], [3.249546, 4.751473, 5.313811], [1.962123, 3.935799, 3.23713], [4.723556, 7.071963, 5.318027], [3.334706, 6.290883, 3.238746], [4.714567, 2.422163, 5.299264], [3.343136, 1.598729, 3.234849], [6.008028, 4.706209, 5.343049], [4.671989, 3.963315, 3.222021], [7.387414, 7.067694, 5.318808], [6.031772, 6.276694, 3.202277], [1.578318, 5.370196, 16.055432], [6.694217, 7.480685, 18.257784], [4.095608, 4.398997, 16.08893], [2.563077, 4.101857, 18.226662], [7.954711, 10.469468, 16.056407], [6.347393, 10.259272, 18.257579], [3.782466, 7.080572, 16.057226], [2.183803, 6.87452, 18.201347], [6.245132, 6.076095, 16.102658], [4.795663, 5.775067, 18.227713], [3.357945, 9.735613, 16.103896], [0.476737, 2.662995, 18.274809], [5.869209, 8.77951, 16.091195], [4.390647, 8.575456, 18.236499], [1.606365, 5.409432, 11.839613], [6.805317, 7.52647, 13.981473], [4.121966, 4.403459, 11.838142], [2.567292, 4.171996, 13.972077], [7.97886, 10.43378, 11.835499], [6.429832, 10.211253, 13.970493], [3.729727, 7.081694, 11.839278], [2.187308, 6.859262, 13.994456], [6.239845, 6.081973, 11.82135], [4.704168, 5.84302, 13.972941], [1.993862, 2.737552, 11.844237], [0.455822, 2.519959, 13.977914], [5.855936, 8.752431, 11.840149], [4.321438, 8.534094, 13.967221], [1.639246, 5.430148, 7.605611], [6.837019, 7.526073, 9.726909], [4.199698, 4.407227, 7.625691], [2.58405, 4.205167, 9.723561], [7.954007, 10.456415, 7.618937], [5.087055, 3.166462, 9.713953], [3.707925, 7.096129, 7.642634], [2.175519, 6.862695, 9.763464], [6.218461, 6.08725, 7.587125], [4.694474, 5.861993, 9.704953], [1.977862, 2.782712, 7.668706], [0.43846, 2.518695, 9.715488], [5.829213, 8.691801, 7.653453], [4.297941, 8.534495, 9.715547]]}}], "run_times": ["r²SCAN lattice constants in the DFT code (2 atoms): 54 s on 16 vCPUs (Intel Xeon).", "r²SCAN equation of state in the DFT code (2 atoms): 19 s on 16 vCPUs (AMD EPYC).", "vibrations with the learned potential PET-OMat (96 atoms): 56 s on 16 vCPUs (AMD EPYC).", "search for sites, and vibrations, with the learned potential PET-OMat, 4 runs (80 to 96 atoms): 66 to 206 s each on 16 vCPUs (AMD EPYC).", "r²SCAN relaxation, 10 runs (80 to 96 atoms): 39 to 951 s each on 16 vCPUs (AMD EPYC, Intel Xeon).", "search for the boundary's structure with the learned potential PET-OMat, 3 runs (80 to 88 atoms): 65 to 67 s each on 16 vCPUs (AMD EPYC)."]}